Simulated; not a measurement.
{"series": "The resistance that Ta adds to conductors' grain boundaries", "what_changes": "the conductor and its boundary, and with them the coverage, which is the calculated one nearest 3 guests per nm²", "about": "These values are gathered from the members' own records, and the series may have further members that aren't given here. A pair of members is compared in the methods that have both. The methods disagree on it if two put it in opposite orders, each by more than any stated margin, and it's otherwise too close to tell if one is within that margin. Signs are counted likewise. A percentage is null where the mean size is within the margin. Agreement between methods doesn't show that they're right.", "quantities": [{"quantity": "the added specific resistance, in fΩ m²", "methods_and_checks": [{"for": ["Ta at the Σ11 (113)[1-10] symmetric tilt boundary of Cu (fcc), 3.14 per nm²", "Ta at the Σ11 (332)[1-10] symmetric tilt boundary of Cu (fcc), 3.34 per nm²", "Ta at the Σ13 (320)[001] symmetric tilt boundary of Cu (fcc), 4.34 per nm²", "Ta at the Σ13 (431)[-111] symmetric tilt boundary of Cu (fcc), 3.07 per nm²", "Ta at the Σ13 (510)[001] symmetric tilt boundary of Cu (fcc), 3.07 per nm²", "Ta at the Σ17 (410)[001] symmetric tilt boundary of Cu (fcc), 3.79 per nm²", "Ta at the Σ19 (331)[1-10] symmetric tilt boundary of Cu (fcc), 3.59 per nm²", "Ta at the Σ27 (115)[1-10] symmetric tilt boundary of Cu (fcc), 3.01 per nm²", "Ta at the Σ3 (111)[1-10] symmetric tilt boundary of Cu (fcc), 3.01 per nm²", "Ta at the Σ3 (112)[1-10] symmetric tilt boundary of Cu (fcc), 3.19 per nm²", "Ta at the Σ5 (001) twist boundary of Cu (fcc), 3.13 per nm²", "Ta at the Σ5 (210)[001] symmetric tilt boundary of Cu (fcc), 3.5 per nm²", "Ta at the Σ5 (310)[001] symmetric tilt boundary of Cu (fcc), 2.47 per nm²", "Ta at the Σ7 (111) twist boundary of Cu (fcc), 2.58 per nm²", "Ta at the Σ7 (321)[-111] symmetric tilt boundary of Cu (fcc), 4.18 per nm²", "Ta at the Σ9 (111)/(-1-15)[1-10] asymmetric tilt boundary of Cu (fcc), 3.01 per nm²", "Ta at the Σ9 (114)[1-10] symmetric tilt boundary of Cu (fcc), 3.69 per nm²", "Ta at the Σ9 (221)[1-10] symmetric tilt boundary of Cu (fcc), 2.61 per nm²", "Ta at the (10-11)[1-210] symmetric tilt boundary of Ru (hcp), 2.53 per nm²", "Ta at the (10-12)[1-210] symmetric tilt boundary of Ru (hcp), 2.92 per nm²", "Ta at the (10-13)[1-210] symmetric tilt boundary of Ru (hcp), 2.25 per nm²", "Ta at the (11-21)[1-100] symmetric tilt boundary of Ru (hcp), 2.39 per nm²", "Ta at the (11-22)[1-100] symmetric tilt boundary of Ru (hcp), 4.23 per nm²", "Ta at the (11-23)[1-100] symmetric tilt boundary of Ru (hcp), 3.63 per nm²", "Ta at the (11-24)[1-100] symmetric tilt boundary of Ru (hcp), 3.1 per nm²", "Ta at the (20-21)[1-210] symmetric tilt boundary of Ru (hcp), 4.18 per nm²", "Ta at the (21-31) twin boundary of Ru (hcp), 3.21 per nm²", "Ta at the Σ11 (113)[1-10] symmetric tilt boundary of Mo (bcc), 3.04 per nm²", "Ta at the Σ11 (113)[1-10] symmetric tilt boundary of Rh (fcc), 2.78 per nm²", "Ta at the Σ11 (332)[1-10] symmetric tilt boundary of Mo (bcc), 4.3 per nm²", "Ta at the Σ13 (431)[-111] symmetric tilt boundary of Mo (bcc), 3.95 per nm²", "Ta at the Σ13 (510)[001] symmetric tilt boundary of Mo (bcc), 3.95 per nm²", "Ta at the Σ17 (530)[001] symmetric tilt boundary of Mo (bcc), 3.46 per nm²", "Ta at the Σ19 (116)[1-10] symmetric tilt boundary of Mo (bcc), 3.27 per nm²", "Ta at the Σ3 (110) twist boundary of Mo (bcc), 2.37 per nm²", "Ta at the Σ3 (111)[1-10] symmetric tilt boundary of Mo (bcc), 2.91 per nm²", "Ta at the Σ3 (111)[1-10] symmetric tilt boundary of Rh (fcc), 3.2 per nm²", "Ta at the Σ3 (112)[1-10] symmetric tilt boundary of Mo (bcc), 2.74 per nm²", "Ta at the Σ3 (112)[1-10] symmetric tilt boundary of Rh (fcc), 2.83 per nm²", "Ta at the Σ5 (001) twist boundary of Mo (bcc), 2.01 per nm²", "Ta at the Σ5 (001) twist boundary of Rh (fcc), 2.77 per nm²", "Ta at the Σ5 (210)[001] symmetric tilt boundary of Mo (bcc), 1.13 per nm²", "Ta at the Σ5 (210)[001] symmetric tilt boundary of Rh (fcc), 3.1 per nm²", "Ta at the Σ5 (310)[001] symmetric tilt boundary of Mo (bcc), 3.19 per nm²", "Ta at the Σ5 (310)[001] symmetric tilt boundary of Rh (fcc), 4.38 per nm²", "Ta at the Σ7 (0001) twist boundary of Ru (hcp), 2.26 per nm²", "Ta at the Σ7 (21-30)[0001] symmetric tilt boundary of Ru (hcp), 3.28 per nm²", "Ta at the Σ7 (321)[-111] symmetric tilt boundary of Mo (bcc), 2.69 per nm²", "Ta at the Σ7 (321)[-111] symmetric tilt boundary of Rh (fcc), 3.7 per nm²", "Ta at the Σ9 (114)[1-10] symmetric tilt boundary of Mo (bcc), 2.37 per nm²", "Ta at the Σ9 (114)[1-10] symmetric tilt boundary of Rh (fcc), 3.26 per nm²", "Ta at the Σ9 (221)[1-10] symmetric tilt boundary of Mo (bcc), 3.36 per nm²", "Ta at the Σ9 (221)[1-10] symmetric tilt boundary of Rh (fcc), 2.31 per nm²", "Ta in place of Al at the (101)[010] symmetric tilt boundary of CuAl2 (θ phase), 4.34 per nm²", "Ta in place of Al at the (112)[1-10] symmetric tilt boundary of CuAl2 (θ phase), 1.21 per nm²", "Ta in place of Al at the (211) twin boundary of CuAl2 (θ phase), 2.71 per nm²", "Ta in place of Al at the Σ11 (113)[1-10] symmetric tilt boundary of Al3Sc (L12), 1.81 per nm²", "Ta in place of Al at the Σ3 (111)[1-10] symmetric tilt boundary of NiAl (CsCl type), 3.52 per nm²", "Ta in place of Al at the Σ3 (111)[1-10] symmetric tilt boundary of RuAl (CsCl type), 3.24 per nm²", "Ta in place of Al at the Σ3 (112)[1-10] symmetric tilt boundary of NiAl (CsCl type), 2.49 per nm²", "Ta in place of Al at the Σ3 (112)[1-10] symmetric tilt boundary of RuAl (CsCl type), 2.29 per nm²", "Ta in place of Al at the Σ5 (210)[001] symmetric tilt boundary of Al3Sc (L12), 2.68 per nm²", "Ta in place of Al at the Σ5 (310)[001] symmetric tilt boundary of Al3Sc (L12), 1.89 per nm²", "Ta in place of Al at the Σ5 (310)[001] symmetric tilt boundary of CuAl2 (θ phase), 2.2 per nm²", "Ta in place of Al at the Σ5 (310)[001] symmetric tilt boundary of NiAl (CsCl type), 3.86 per nm²", "Ta in place of Al at the Σ5 (310)[001] symmetric tilt boundary of RuAl (CsCl type), 3.55 per nm²", "Ta in place of Al at the Σ9 (221)[1-10] symmetric tilt boundary of NiAl (CsCl type), 4.06 per nm²", "Ta in place of Co at the Σ11 (113)[1-10] symmetric tilt boundary of CoSi2 (fluorite), 2.13 per nm²", "Ta in place of Cu at the (101)[010] symmetric tilt boundary of CuAl2 (θ phase), 1.08 per nm²", "Ta in place of Cu at the (112)[1-10] symmetric tilt boundary of CuAl2 (θ phase), 1.21 per nm²", "Ta in place of Cu at the (211) twin boundary of CuAl2 (θ phase), 2.71 per nm²", "Ta in place of Cu at the Σ5 (310)[001] symmetric tilt boundary of CuAl2 (θ phase), 1.1 per nm²", "Ta in place of Mo at the (112)[1-10] symmetric tilt boundary of MoSi2 (C11b), 2.44 per nm²", "Ta in place of Ni at the Σ3 (111)[1-10] symmetric tilt boundary of NiAl (CsCl type), 3.52 per nm²", "Ta in place of Ni at the Σ3 (112)[1-10] symmetric tilt boundary of NiAl (CsCl type), 2.49 per nm²", "Ta in place of Ni at the Σ5 (310)[001] symmetric tilt boundary of NiAl (CsCl type), 3.86 per nm²", "Ta in place of Ni at the Σ9 (221)[1-10] symmetric tilt boundary of NiAl (CsCl type), 4.06 per nm²", "Ta in place of Ru at the Σ3 (111)[1-10] symmetric tilt boundary of RuAl (CsCl type), 3.24 per nm²", "Ta in place of Ru at the Σ3 (112)[1-10] symmetric tilt boundary of RuAl (CsCl type), 2.29 per nm²", "Ta in place of Ru at the Σ5 (310)[001] symmetric tilt boundary of RuAl (CsCl type), 3.55 per nm²", "Ta in place of Sc at the Σ3 (112)[1-10] symmetric tilt boundary of Al3Sc (L12), 1.22 per nm²", "Ta in place of Sc at the Σ5 (210)[001] symmetric tilt boundary of Al3Sc (L12), 2.68 per nm²", "Ta in place of Sc at the Σ5 (310)[001] symmetric tilt boundary of Al3Sc (L12), 1.89 per nm²", "Ta in place of Si at the (011) twin boundary of TiSi2 (C54), 3.53 per nm²", "Ta in place of Si at the (112)[1-10] symmetric tilt boundary of MoSi2 (C11b), 1.22 per nm²", "Ta in place of Si at the (113) twin boundary of TiSi2 (C54), 2.79 per nm²", "Ta in place of Si at the (131) twin boundary of TiSi2 (C54), 2.74 per nm²", "Ta in place of Si at the Σ11 (113)[1-10] symmetric tilt boundary of CoSi2 (fluorite), 2.13 per nm²", "Ta in place of Si at the Σ5 (310)[001] symmetric tilt boundary of CoSi2 (fluorite), 1.12 per nm²", "Ta in place of Ti at the (011) twin boundary of TiSi2 (C54), 3.53 per nm²", "Ta in place of Ti at the (113) twin boundary of TiSi2 (C54), 2.79 per nm²", "Ta in place of Ti at the (131) twin boundary of TiSi2 (C54), 2.74 per nm²"], "about": "Landauer transmission from plane-wave DFT, in r²SCAN, PBEsol and LAK (the meta-GGA of Lebeda, Aschebrock and Kümmel), across one flat, ordered boundary that r²SCAN relaxed from potentials' proposals. The resistance leaves out the perfect crystals' ballistic one. We found no usable measurement of what a known amount of an impurity adds to a boundary's resistance. On elemental metals' clean boundaries this method missed its lab check, as in earlier studies, since real polycrystals resisted up to several times as much. The guests are an ordered array, relaxed from the lowest site that a dilute search found."}, {"for": ["Ta at the Σ11 (113)[1-10] symmetric tilt boundary of Ir (fcc), 2.72 per nm²", "Ta at the Σ3 (111)[1-10] symmetric tilt boundary of Ir (fcc), 3.12 per nm²", "Ta at the Σ3 (111)[1-10] symmetric tilt boundary of W (bcc), 2.87 per nm²", "Ta at the Σ3 (112)[1-10] symmetric tilt boundary of Ir (fcc), 2.76 per nm²", "Ta at the Σ3 (112)[1-10] symmetric tilt boundary of W (bcc), 2.71 per nm²", "Ta at the Σ5 (001) twist boundary of Ir (fcc), 2.71 per nm²", "Ta at the Σ5 (210)[001] symmetric tilt boundary of Ir (fcc), 3.03 per nm²", "Ta at the Σ5 (210)[001] symmetric tilt boundary of W (bcc), 1.11 per nm²", "Ta at the Σ5 (310)[001] symmetric tilt boundary of Ir (fcc), 4.28 per nm²", "Ta at the Σ5 (310)[001] symmetric tilt boundary of W (bcc), 3.15 per nm²", "Ta at the Σ7 (321)[-111] symmetric tilt boundary of Ir (fcc), 3.62 per nm²", "Ta at the Σ9 (114)[1-10] symmetric tilt boundary of Ir (fcc), 3.19 per nm²", "Ta at the Σ9 (114)[1-10] symmetric tilt boundary of W (bcc), 2.35 per nm²", "Ta at the Σ9 (221)[1-10] symmetric tilt boundary of Ir (fcc), 2.25 per nm²"], "about": "Landauer transmission from plane-wave DFT, in r²SCAN, PBEsol, LAK (the meta-GGA of Lebeda, Aschebrock and Kümmel) and PBEsol+SOC (with spin–orbit coupling), across one flat, ordered boundary that r²SCAN relaxed from potentials' proposals. The resistance leaves out the perfect crystals' ballistic one. We found no usable measurement of what a known amount of an impurity adds to a boundary's resistance. On elemental metals' clean boundaries this method missed its lab check, as in earlier studies, since real polycrystals resisted up to several times as much. The guests are an ordered array, relaxed from the lowest site that a dilute search found."}], "members": [{"member": "Ta at the Σ11 (113)[1-10] symmetric tilt boundary of Cu (fcc), 3.14 per nm²", "note": "The clean boundary has 0.065 fΩ m² in r²SCAN. In r²SCAN and PBEsol and LAK this cell or the clean one lacks the second, refined self-consistent run, so their difference is less sure.", "r²SCAN": 0.842, "PBEsol": 0.835, "LAK": 0.862}, {"member": "Ta at the Σ11 (332)[1-10] symmetric tilt boundary of Cu (fcc), 3.34 per nm²", "note": "The clean boundary has 0.183 fΩ m² in r²SCAN. In r²SCAN and PBEsol and LAK this cell or the clean one lacks the second, refined self-consistent run, so their difference is less sure.", "r²SCAN": 0.295, "PBEsol": 0.299, "LAK": 0.293}, {"member": "Ta at the Σ13 (320)[001] symmetric tilt boundary of Cu (fcc), 4.34 per nm²", "note": "The clean boundary has 0.117 fΩ m² in r²SCAN. In r²SCAN and PBEsol and LAK this cell or the clean one lacks the second, refined self-consistent run, so their difference is less sure.", "r²SCAN": 0.747, "PBEsol": 0.755, "LAK": 0.739}, {"member": "Ta at the Σ13 (431)[-111] symmetric tilt boundary of Cu (fcc), 3.07 per nm²", "note": "The clean boundary has 0.141 fΩ m² in r²SCAN. In r²SCAN and PBEsol and LAK this cell or the clean one lacks the second, refined self-consistent run, so their difference is less sure.", "r²SCAN": 0.508, "PBEsol": 0.515, "LAK": 0.491}, {"member": "Ta at the Σ13 (510)[001] symmetric tilt boundary of Cu (fcc), 3.07 per nm²", "note": "The clean boundary has 0.112 fΩ m² in r²SCAN. In r²SCAN and PBEsol and LAK this cell or the clean one lacks the second, refined self-consistent run, so their difference is less sure.", "r²SCAN": 0.345, "PBEsol": 0.348, "LAK": 0.347}, {"member": "Ta at the Σ17 (410)[001] symmetric tilt boundary of Cu (fcc), 3.79 per nm²", "note": "The clean boundary has 0.129 fΩ m² in r²SCAN. In r²SCAN and PBEsol and LAK this cell or the clean one lacks the second, refined self-consistent run, so their difference is less sure.", "r²SCAN": 0.443, "PBEsol": 0.444, "LAK": 0.439}, {"member": "Ta at the Σ19 (331)[1-10] symmetric tilt boundary of Cu (fcc), 3.59 per nm²", "note": "The clean boundary has 0.255 fΩ m² in r²SCAN. In r²SCAN and PBEsol and LAK this cell or the clean one lacks the second, refined self-consistent run, so their difference is less sure.", "r²SCAN": 0.342, "PBEsol": 0.342, "LAK": 0.341}, {"member": "Ta at the Σ27 (115)[1-10] symmetric tilt boundary of Cu (fcc), 3.01 per nm²", "note": "The clean boundary has 0.121 fΩ m² in r²SCAN. The bicrystal in which it was searched was distorted even in its grains' middles, so thicker grains may have another form. In r²SCAN and PBEsol and LAK this cell or the clean one lacks the second, refined self-consistent run, so their difference is less sure.", "r²SCAN": 0.334, "PBEsol": 0.335, "LAK": 0.332}, {"member": "Ta at the Σ3 (111)[1-10] symmetric tilt boundary of Cu (fcc), 3.01 per nm²", "note": "The clean boundary has 0.0251 fΩ m² in r²SCAN. In r²SCAN the guest hardly binds to this boundary, if at all, so it wouldn't gather there. Its site lies 2.0 Å from the plane. In r²SCAN and PBEsol and LAK this cell or the clean one lacks the second, refined self-consistent run, so their difference is less sure.", "r²SCAN": 0.75, "PBEsol": 0.742, "LAK": 0.761}, {"member": "Ta at the Σ3 (112)[1-10] symmetric tilt boundary of Cu (fcc), 3.19 per nm²", "note": "The clean boundary has 0.105 fΩ m² in r²SCAN. In r²SCAN and PBEsol and LAK this cell or the clean one lacks the second, refined self-consistent run, so their difference is less sure.", "r²SCAN": 0.745, "PBEsol": 0.737, "LAK": 0.753}, {"member": "Ta at the Σ5 (001) twist boundary of Cu (fcc), 3.13 per nm²", "note": "The clean boundary has 0.158 fΩ m² in r²SCAN. In r²SCAN and PBEsol and LAK this cell or the clean one lacks the second, refined self-consistent run, so their difference is less sure.", "r²SCAN": 0.868, "PBEsol": 0.861, "LAK": 0.859}, {"member": "Ta at the Σ5 (210)[001] symmetric tilt boundary of Cu (fcc), 3.5 per nm²", "note": "The clean boundary has 0.141 fΩ m² in r²SCAN. In r²SCAN and PBEsol and LAK this cell or the clean one lacks the second, refined self-consistent run, so their difference is less sure.", "r²SCAN": 0.534, "PBEsol": 0.536, "LAK": 0.533}, {"member": "Ta at the Σ5 (310)[001] symmetric tilt boundary of Cu (fcc), 2.47 per nm²", "note": "The clean boundary has 0.153 fΩ m² in r²SCAN. In r²SCAN and PBEsol and LAK this cell or the clean one lacks the second, refined self-consistent run, so their difference is less sure.", "r²SCAN": 0.402, "PBEsol": 0.402, "LAK": 0.398}, {"member": "Ta at the Σ7 (111) twist boundary of Cu (fcc), 2.58 per nm²", "note": "The clean boundary has 0.104 fΩ m² in r²SCAN. From its start at the searched site the grains slid by 0.4 Å, and neighbours' distances changed by up to 2.0 Å. So the boundary has changed its form, and the added resistance includes that. In r²SCAN and PBEsol and LAK this cell or the clean one lacks the second, refined self-consistent run, so their difference is less sure.", "r²SCAN": 0.354, "PBEsol": 0.353, "LAK": 0.359}, {"member": "Ta at the Σ7 (321)[-111] symmetric tilt boundary of Cu (fcc), 4.18 per nm²", "note": "The clean boundary has 0.157 fΩ m² in r²SCAN. In r²SCAN and PBEsol and LAK this cell or the clean one lacks the second, refined self-consistent run, so their difference is less sure.", "r²SCAN": 0.536, "PBEsol": 0.537, "LAK": 0.527}, {"member": "Ta at the Σ9 (111)/(-1-15)[1-10] asymmetric tilt boundary of Cu (fcc), 3.01 per nm²", "note": "The clean boundary has 0.143 fΩ m² in r²SCAN. A lower candidate was set aside, since its grains had distorted to their middles or its relaxation hadn't ended. From its start at the searched site the grains slid by 0.4 Å, and neighbours' distances changed by up to 0.3 Å. So the boundary has changed its form, and the added resistance includes that. In r²SCAN and PBEsol and LAK this cell or the clean one lacks the second, refined self-consistent run, so their difference is less sure.", "r²SCAN": 0.3, "PBEsol": 0.301, "LAK": 0.3}, {"member": "Ta at the Σ9 (114)[1-10] symmetric tilt boundary of Cu (fcc), 3.69 per nm²", "note": "The clean boundary has 0.118 fΩ m² in r²SCAN. Few or none of the search's random starts led straight to this form, so a lower one may well exist. In r²SCAN and PBEsol and LAK this cell or the clean one lacks the second, refined self-consistent run, so their difference is less sure.", "r²SCAN": 0.392, "PBEsol": 0.396, "LAK": 0.383}, {"member": "Ta at the Σ9 (221)[1-10] symmetric tilt boundary of Cu (fcc), 2.61 per nm²", "note": "The clean boundary has 0.25 fΩ m² in r²SCAN. In r²SCAN and PBEsol and LAK this cell or the clean one lacks the second, refined self-consistent run, so their difference is less sure.", "r²SCAN": 0.546, "PBEsol": 0.533, "LAK": 0.546}, {"member": "Ta at the (10-11)[1-210] symmetric tilt boundary of Ru (hcp), 2.53 per nm²", "note": "The clean boundary has 0.284 fΩ m² in r²SCAN. In r²SCAN and PBEsol and LAK this cell or the clean one lacks the second, refined self-consistent run, so their difference is less sure.", "r²SCAN": 0.122, "PBEsol": 0.117, "LAK": 0.13}, {"member": "Ta at the (10-12)[1-210] symmetric tilt boundary of Ru (hcp), 2.92 per nm²", "note": "The clean boundary has 0.544 fΩ m² in r²SCAN. In r²SCAN and PBEsol and LAK this cell or the clean one lacks the second, refined self-consistent run, so their difference is less sure. In the transmission's longer slab r²SCAN leaves a force of 0.13 eV/Å on a relaxed atom.", "r²SCAN": -0.005, "PBEsol": -0.005, "LAK": -0.006}, {"member": "Ta at the (10-13)[1-210] symmetric tilt boundary of Ru (hcp), 2.25 per nm²", "note": "The clean boundary has 0.319 fΩ m² in r²SCAN. In r²SCAN and PBEsol and LAK this cell or the clean one lacks the second, refined self-consistent run, so their difference is less sure. In the transmission's longer slab r²SCAN leaves a force of 0.14 eV/Å on a relaxed atom.", "r²SCAN": 0.105, "PBEsol": 0.102, "LAK": 0.112}, {"member": "Ta at the (11-21)[1-100] symmetric tilt boundary of Ru (hcp), 2.39 per nm²", "note": "The clean boundary has 0.396 fΩ m² in r²SCAN. In r²SCAN and PBEsol and LAK this cell or the clean one lacks the second, refined self-consistent run, so their difference is less sure.", "r²SCAN": 0.101, "PBEsol": 0.097, "LAK": 0.108}, {"member": "Ta at the (11-22)[1-100] symmetric tilt boundary of Ru (hcp), 4.23 per nm²", "note": "The clean boundary has 0.392 fΩ m² in r²SCAN. In r²SCAN and PBEsol and LAK this cell or the clean one lacks the second, refined self-consistent run, so their difference is less sure.", "r²SCAN": 0.171, "PBEsol": 0.164, "LAK": 0.183}, {"member": "Ta at the (11-23)[1-100] symmetric tilt boundary of Ru (hcp), 3.63 per nm²", "note": "The clean boundary has 0.649 fΩ m² in r²SCAN. In r²SCAN and PBEsol and LAK this cell or the clean one lacks the second, refined self-consistent run, so their difference is less sure. In the transmission's longer slab r²SCAN leaves a force of 0.12 eV/Å on a relaxed atom.", "r²SCAN": 0.038, "PBEsol": 0.037, "LAK": 0.043}, {"member": "Ta at the (11-24)[1-100] symmetric tilt boundary of Ru (hcp), 3.1 per nm²", "note": "The clean boundary has 0.743 fΩ m² in r²SCAN. In r²SCAN and PBEsol and LAK this cell or the clean one lacks the second, refined self-consistent run, so their difference is less sure. In the transmission's longer slab r²SCAN leaves a force of 0.18 eV/Å on a relaxed atom.", "r²SCAN": -0.014, "PBEsol": -0.019, "LAK": -0.003}, {"member": "Ta at the (20-21)[1-210] symmetric tilt boundary of Ru (hcp), 4.18 per nm²", "note": "The clean boundary has 0.466 fΩ m² in r²SCAN. In r²SCAN and PBEsol and LAK this cell or the clean one lacks the second, refined self-consistent run, so their difference is less sure. In the transmission's longer slab r²SCAN leaves a force of 0.17 eV/Å on a relaxed atom.", "r²SCAN": 0.12, "PBEsol": 0.119, "LAK": 0.122}, {"member": "Ta at the (21-31) twin boundary of Ru (hcp), 3.21 per nm²", "note": "The clean boundary has 0.767 fΩ m² in r²SCAN. In r²SCAN and PBEsol and LAK this cell or the clean one lacks the second, refined self-consistent run, so their difference is less sure.", "r²SCAN": 0.12, "PBEsol": 0.111, "LAK": 0.13}, {"member": "Ta at the Σ11 (113)[1-10] symmetric tilt boundary of Ir (fcc), 2.72 per nm²", "note": "The clean boundary has 0.284 fΩ m² in r²SCAN. In r²SCAN and PBEsol and LAK and PBEsol+SOC this cell or the clean one lacks the second, refined self-consistent run, so their difference is less sure.", "r²SCAN": 0.15, "PBEsol": 0.147, "LAK": 0.158, "PBEsol+SOC": 0.154}, {"member": "Ta at the Σ11 (113)[1-10] symmetric tilt boundary of Mo (bcc), 3.04 per nm²", "note": "The clean boundary has 0.858 fΩ m² in r²SCAN. In r²SCAN and PBEsol and LAK this cell or the clean one lacks the second, refined self-consistent run, so their difference is less sure. In the transmission's longer slab r²SCAN leaves a force of 0.16 eV/Å on a relaxed atom.", "r²SCAN": -0.021, "PBEsol": -0.025, "LAK": -0.016}, {"member": "Ta at the Σ11 (113)[1-10] symmetric tilt boundary of Rh (fcc), 2.78 per nm²", "note": "The clean boundary has 0.194 fΩ m² in r²SCAN. In r²SCAN the guest hardly binds to this boundary, if at all, so it wouldn't gather there. Its site lies 1.2 Å from the plane. In r²SCAN and PBEsol and LAK this cell or the clean one lacks the second, refined self-consistent run, so their difference is less sure.", "r²SCAN": 0.11, "PBEsol": 0.11, "LAK": 0.112}, {"member": "Ta at the Σ11 (332)[1-10] symmetric tilt boundary of Mo (bcc), 4.3 per nm²", "note": "The clean boundary has 0.914 fΩ m² in r²SCAN. In r²SCAN and PBEsol and LAK this cell or the clean one lacks the second, refined self-consistent run, so their difference is less sure. In the transmission's longer slab r²SCAN leaves a force of 0.13 eV/Å on a relaxed atom.", "r²SCAN": -0.026, "PBEsol": -0.035, "LAK": -0.022}, {"member": "Ta at the Σ13 (431)[-111] symmetric tilt boundary of Mo (bcc), 3.95 per nm²", "note": "The clean boundary has 0.811 fΩ m² in r²SCAN. In r²SCAN and PBEsol and LAK this cell or the clean one lacks the second, refined self-consistent run, so their difference is less sure. In the transmission's longer slab r²SCAN leaves a force of 0.12 eV/Å on a relaxed atom.", "r²SCAN": -0.003, "PBEsol": -0.002, "LAK": 0.002}, {"member": "Ta at the Σ13 (510)[001] symmetric tilt boundary of Mo (bcc), 3.95 per nm²", "note": "The clean boundary has 0.588 fΩ m² in r²SCAN. In r²SCAN and PBEsol and LAK this cell or the clean one lacks the second, refined self-consistent run, so their difference is less sure.", "r²SCAN": 0.02, "PBEsol": 0.012, "LAK": 0.037}, {"member": "Ta at the Σ17 (530)[001] symmetric tilt boundary of Mo (bcc), 3.46 per nm²", "note": "The clean boundary has 0.861 fΩ m² in r²SCAN. In r²SCAN and PBEsol and LAK this cell or the clean one lacks the second, refined self-consistent run, so their difference is less sure.", "r²SCAN": 0.074, "PBEsol": 0.064, "LAK": 0.089}, {"member": "Ta at the Σ19 (116)[1-10] symmetric tilt boundary of Mo (bcc), 3.27 per nm²", "note": "The clean boundary has 0.851 fΩ m² in r²SCAN. In r²SCAN and PBEsol and LAK this cell or the clean one lacks the second, refined self-consistent run, so their difference is less sure.", "r²SCAN": -0.127, "PBEsol": -0.126, "LAK": -0.135}, {"member": "Ta at the Σ3 (110) twist boundary of Mo (bcc), 2.37 per nm²", "note": "The clean boundary has 0.76 fΩ m² in r²SCAN. In r²SCAN the guest hardly binds to this boundary, if at all, so it wouldn't gather there. Its site lies 1.1 Å from the plane. In r²SCAN and PBEsol and LAK this cell or the clean one lacks the second, refined self-consistent run, so their difference is less sure.", "r²SCAN": 0.048, "PBEsol": 0.044, "LAK": 0.052}, {"member": "Ta at the Σ3 (111)[1-10] symmetric tilt boundary of Ir (fcc), 3.12 per nm²", "note": "The clean boundary has 0.0979 fΩ m² in r²SCAN. In r²SCAN and PBEsol and LAK and PBEsol+SOC this cell or the clean one lacks the second, refined self-consistent run, so their difference is less sure.", "r²SCAN": 0.214, "PBEsol": 0.204, "LAK": 0.227, "PBEsol+SOC": 0.205}, {"member": "Ta at the Σ3 (111)[1-10] symmetric tilt boundary of Mo (bcc), 2.91 per nm²", "note": "The clean boundary has 0.787 fΩ m² in r²SCAN. In r²SCAN the guest hardly binds to this boundary, if at all, so it wouldn't gather there. Its site lies 1.8 Å from the plane. In r²SCAN and PBEsol and LAK this cell or the clean one lacks the second, refined self-consistent run, so their difference is less sure.", "r²SCAN": 0.019, "PBEsol": 0.013, "LAK": 0.033}, {"member": "Ta at the Σ3 (111)[1-10] symmetric tilt boundary of Rh (fcc), 3.2 per nm²", "note": "The clean boundary has 0.0737 fΩ m² in r²SCAN. In r²SCAN and PBEsol and LAK this cell or the clean one lacks the second, refined self-consistent run, so their difference is less sure.", "r²SCAN": 0.159, "PBEsol": 0.157, "LAK": 0.166}, {"member": "Ta at the Σ3 (111)[1-10] symmetric tilt boundary of W (bcc), 2.87 per nm²", "note": "The clean boundary has 1.47 fΩ m² in r²SCAN. The methods differ by more than twofold on what the guest adds, so its size is unsettled. In r²SCAN and PBEsol and LAK and PBEsol+SOC this cell or the clean one lacks the second, refined self-consistent run, so their difference is less sure.", "r²SCAN": -0.03, "PBEsol": -0.06, "LAK": 0.02, "PBEsol+SOC": 0.03}, {"member": "Ta at the Σ3 (112)[1-10] symmetric tilt boundary of Ir (fcc), 2.76 per nm²", "note": "The clean boundary has 0.575 fΩ m² in r²SCAN. In r²SCAN and PBEsol and LAK and PBEsol+SOC this cell or the clean one lacks the second, refined self-consistent run, so their difference is less sure. In the transmission's longer slab r²SCAN leaves a force of 0.13 eV/Å on a relaxed atom.", "r²SCAN": 0.108, "PBEsol": 0.109, "LAK": 0.11, "PBEsol+SOC": 0.137}, {"member": "Ta at the Σ3 (112)[1-10] symmetric tilt boundary of Mo (bcc), 2.74 per nm²", "note": "The clean boundary has 0.66 fΩ m² in r²SCAN. In r²SCAN the guest hardly binds to this boundary, if at all, so it wouldn't gather there. Its site lies 0.0 Å from the plane. In r²SCAN and PBEsol and LAK this cell or the clean one lacks the second, refined self-consistent run, so their difference is less sure. In the transmission's longer slab r²SCAN leaves a force of 0.12 eV/Å on a relaxed atom.", "r²SCAN": 0.073, "PBEsol": 0.063, "LAK": 0.085}, {"member": "Ta at the Σ3 (112)[1-10] symmetric tilt boundary of Rh (fcc), 2.83 per nm²", "note": "The clean boundary has 0.368 fΩ m² in r²SCAN. In r²SCAN and PBEsol and LAK this cell or the clean one lacks the second, refined self-consistent run, so their difference is less sure. In the transmission's longer slab r²SCAN leaves a force of 0.10 eV/Å on a relaxed atom.", "r²SCAN": 0.09, "PBEsol": 0.087, "LAK": 0.093}, {"member": "Ta at the Σ3 (112)[1-10] symmetric tilt boundary of W (bcc), 2.71 per nm²", "note": "The clean boundary has 0.996 fΩ m² in r²SCAN. In r²SCAN the guest hardly binds to this boundary, if at all, so it wouldn't gather there. Its site lies 0.0 Å from the plane. In r²SCAN and PBEsol and LAK and PBEsol+SOC this cell or the clean one lacks the second, refined self-consistent run, so their difference is less sure.", "r²SCAN": 0.07, "PBEsol": 0.061, "LAK": 0.13, "PBEsol+SOC": 0.09}, {"member": "Ta at the Σ5 (001) twist boundary of Ir (fcc), 2.71 per nm²", "note": "The clean boundary has 0.604 fΩ m² in r²SCAN. In r²SCAN and PBEsol and LAK and PBEsol+SOC this cell or the clean one lacks the second, refined self-consistent run, so their difference is less sure.", "r²SCAN": 0.156, "PBEsol": 0.148, "LAK": 0.167, "PBEsol+SOC": 0.144}, {"member": "Ta at the Σ5 (001) twist boundary of Mo (bcc), 2.01 per nm²", "note": "The clean boundary has 1.12 fΩ m² in r²SCAN. In r²SCAN and PBEsol and LAK this cell or the clean one lacks the second, refined self-consistent run, so their difference is less sure. In the transmission's longer slab r²SCAN leaves a force of 0.11 eV/Å on a relaxed atom.", "r²SCAN": 0.06, "PBEsol": 0.04, "LAK": 0.07}, {"member": "Ta at the Σ5 (001) twist boundary of Rh (fcc), 2.77 per nm²", "note": "The clean boundary has 0.398 fΩ m² in r²SCAN. From its start at the searched site the grains slid by 0.8 Å, and neighbours' distances changed by up to 0.8 Å. So the boundary has changed its form, and the added resistance includes that. In r²SCAN and PBEsol and LAK this cell or the clean one lacks the second, refined self-consistent run, so their difference is less sure.", "r²SCAN": 0.111, "PBEsol": 0.104, "LAK": 0.112}, {"member": "Ta at the Σ5 (210)[001] symmetric tilt boundary of Ir (fcc), 3.03 per nm²", "note": "The clean boundary has 0.456 fΩ m² in r²SCAN. In r²SCAN and PBEsol and LAK and PBEsol+SOC this cell or the clean one lacks the second, refined self-consistent run, so their difference is less sure.", "r²SCAN": 0.216, "PBEsol": 0.206, "LAK": 0.227, "PBEsol+SOC": 0.211}, {"member": "Ta at the Σ5 (210)[001] symmetric tilt boundary of Mo (bcc), 1.13 per nm²", "note": "The clean boundary has 0.946 fΩ m² in r²SCAN. In r²SCAN and PBEsol and LAK this cell or the clean one lacks the second, refined self-consistent run, so their difference is less sure.", "r²SCAN": -0.004, "PBEsol": -0.002, "LAK": -0.007}, {"member": "Ta at the Σ5 (210)[001] symmetric tilt boundary of Rh (fcc), 3.1 per nm²", "note": "The clean boundary has 0.309 fΩ m² in r²SCAN. In r²SCAN and PBEsol and LAK this cell or the clean one lacks the second, refined self-consistent run, so their difference is less sure. In the transmission's longer slab r²SCAN leaves a force of 0.12 eV/Å on a relaxed atom.", "r²SCAN": 0.169, "PBEsol": 0.166, "LAK": 0.17}, {"member": "Ta at the Σ5 (210)[001] symmetric tilt boundary of W (bcc), 1.11 per nm²", "note": "The clean boundary has 1.41 fΩ m² in r²SCAN. In r²SCAN and PBEsol and LAK and PBEsol+SOC this cell or the clean one lacks the second, refined self-consistent run, so their difference is less sure. In the transmission's longer slab r²SCAN leaves a force of 0.14 eV/Å on a relaxed atom.", "r²SCAN": -0.02, "PBEsol": -0.02, "LAK": 0.0, "PBEsol+SOC": 0.0}, {"member": "Ta at the Σ5 (310)[001] symmetric tilt boundary of Ir (fcc), 4.28 per nm²", "note": "The clean boundary has 0.789 fΩ m² in r²SCAN. In r²SCAN and PBEsol and LAK and PBEsol+SOC this cell or the clean one lacks the second, refined self-consistent run, so their difference is less sure. In the transmission's longer slab r²SCAN leaves a force of 0.11 eV/Å on a relaxed atom.", "r²SCAN": 0.2, "PBEsol": 0.195, "LAK": 0.207, "PBEsol+SOC": 0.21}, {"member": "Ta at the Σ5 (310)[001] symmetric tilt boundary of Mo (bcc), 3.19 per nm²", "note": "The clean boundary has 0.668 fΩ m² in r²SCAN. In r²SCAN the guest hardly binds to this boundary, if at all, so it wouldn't gather there. Its site lies 0.0 Å from the plane. In r²SCAN and PBEsol and LAK this cell or the clean one lacks the second, refined self-consistent run, so their difference is less sure.", "r²SCAN": 0.08, "PBEsol": 0.079, "LAK": 0.086}, {"member": "Ta at the Σ5 (310)[001] symmetric tilt boundary of Rh (fcc), 4.38 per nm²", "note": "The clean boundary has 0.525 fΩ m² in r²SCAN. In r²SCAN and PBEsol and LAK this cell or the clean one lacks the second, refined self-consistent run, so their difference is less sure. In the transmission's longer slab r²SCAN leaves a force of 0.12 eV/Å on a relaxed atom.", "r²SCAN": 0.154, "PBEsol": 0.15, "LAK": 0.16}, {"member": "Ta at the Σ5 (310)[001] symmetric tilt boundary of W (bcc), 3.15 per nm²", "note": "The clean boundary has 1.13 fΩ m² in r²SCAN. In r²SCAN and PBEsol and LAK and PBEsol+SOC this cell or the clean one lacks the second, refined self-consistent run, so their difference is less sure.", "r²SCAN": 0.1, "PBEsol": 0.09, "LAK": 0.17, "PBEsol+SOC": 0.15}, {"member": "Ta at the Σ7 (0001) twist boundary of Ru (hcp), 2.26 per nm²", "note": "The clean boundary has 0.627 fΩ m² in r²SCAN. From its start at the searched site the grains slid by 0.4 Å, and neighbours' distances changed by up to 1.2 Å. So the boundary has changed its form, and the added resistance includes that. In r²SCAN and PBEsol and LAK this cell or the clean one lacks the second, refined self-consistent run, so their difference is less sure.", "r²SCAN": 0.08, "PBEsol": 0.078, "LAK": 0.086}, {"member": "Ta at the Σ7 (21-30)[0001] symmetric tilt boundary of Ru (hcp), 3.28 per nm²", "note": "The clean boundary has 0.576 fΩ m² in r²SCAN. In r²SCAN and PBEsol and LAK this cell or the clean one lacks the second, refined self-consistent run, so their difference is less sure.", "r²SCAN": 0.094, "PBEsol": 0.092, "LAK": 0.102}, {"member": "Ta at the Σ7 (321)[-111] symmetric tilt boundary of Ir (fcc), 3.62 per nm²", "note": "The clean boundary has 0.755 fΩ m² in r²SCAN. In r²SCAN and PBEsol and LAK and PBEsol+SOC this cell or the clean one lacks the second, refined self-consistent run, so their difference is less sure.", "r²SCAN": 0.107, "PBEsol": 0.103, "LAK": 0.107, "PBEsol+SOC": 0.121}, {"member": "Ta at the Σ7 (321)[-111] symmetric tilt boundary of Mo (bcc), 2.69 per nm²", "note": "The clean boundary has 0.767 fΩ m² in r²SCAN. In r²SCAN and PBEsol and LAK this cell or the clean one lacks the second, refined self-consistent run, so their difference is less sure. In the transmission's longer slab r²SCAN leaves a force of 0.12 eV/Å on a relaxed atom.", "r²SCAN": 0.065, "PBEsol": 0.053, "LAK": 0.08}, {"member": "Ta at the Σ7 (321)[-111] symmetric tilt boundary of Rh (fcc), 3.7 per nm²", "note": "The clean boundary has 0.503 fΩ m² in r²SCAN. In r²SCAN and PBEsol and LAK this cell or the clean one lacks the second, refined self-consistent run, so their difference is less sure.", "r²SCAN": 0.124, "PBEsol": 0.121, "LAK": 0.132}, {"member": "Ta at the Σ9 (114)[1-10] symmetric tilt boundary of Ir (fcc), 3.19 per nm²", "note": "The clean boundary has 0.55 fΩ m² in r²SCAN. Few or none of the search's random starts led straight to this form, so a lower one may well exist. In r²SCAN and PBEsol and LAK and PBEsol+SOC this cell or the clean one lacks the second, refined self-consistent run, so their difference is less sure.", "r²SCAN": 0.164, "PBEsol": 0.162, "LAK": 0.173, "PBEsol+SOC": 0.162}, {"member": "Ta at the Σ9 (114)[1-10] symmetric tilt boundary of Mo (bcc), 2.37 per nm²", "note": "The clean boundary has 0.891 fΩ m² in r²SCAN. In r²SCAN and PBEsol and LAK this cell or the clean one lacks the second, refined self-consistent run, so their difference is less sure.", "r²SCAN": -0.046, "PBEsol": -0.041, "LAK": -0.055}, {"member": "Ta at the Σ9 (114)[1-10] symmetric tilt boundary of Rh (fcc), 3.26 per nm²", "note": "The clean boundary has 0.41 fΩ m² in r²SCAN. In r²SCAN and PBEsol and LAK this cell or the clean one lacks the second, refined self-consistent run, so their difference is less sure.", "r²SCAN": 0.139, "PBEsol": 0.14, "LAK": 0.136}, {"member": "Ta at the Σ9 (114)[1-10] symmetric tilt boundary of W (bcc), 2.35 per nm²", "note": "The clean boundary has 1.32 fΩ m² in r²SCAN. In r²SCAN and PBEsol and LAK and PBEsol+SOC this cell or the clean one lacks the second, refined self-consistent run, so their difference is less sure. In the transmission's longer slab r²SCAN leaves a force of 0.11 eV/Å on a relaxed atom.", "r²SCAN": -0.06, "PBEsol": -0.05, "LAK": -0.06, "PBEsol+SOC": -0.06}, {"member": "Ta at the Σ9 (221)[1-10] symmetric tilt boundary of Ir (fcc), 2.25 per nm²", "note": "The clean boundary has 0.634 fΩ m² in r²SCAN. In r²SCAN and PBEsol and LAK and PBEsol+SOC this cell or the clean one lacks the second, refined self-consistent run, so their difference is less sure.", "r²SCAN": 0.142, "PBEsol": 0.135, "LAK": 0.153, "PBEsol+SOC": 0.124}, {"member": "Ta at the Σ9 (221)[1-10] symmetric tilt boundary of Mo (bcc), 3.36 per nm²", "note": "The clean boundary has 0.894 fΩ m² in r²SCAN. In r²SCAN and PBEsol and LAK this cell or the clean one lacks the second, refined self-consistent run, so their difference is less sure. In the transmission's longer slab r²SCAN leaves a force of 0.11 eV/Å on a relaxed atom.", "r²SCAN": -0.174, "PBEsol": -0.137, "LAK": -0.208}, {"member": "Ta at the Σ9 (221)[1-10] symmetric tilt boundary of Rh (fcc), 2.31 per nm²", "note": "The clean boundary has 0.404 fΩ m² in r²SCAN. In r²SCAN and PBEsol and LAK this cell or the clean one lacks the second, refined self-consistent run, so their difference is less sure.", "r²SCAN": 0.113, "PBEsol": 0.109, "LAK": 0.116}, {"member": "Ta in place of Al at the (101)[010] symmetric tilt boundary of CuAl2 (θ phase), 4.34 per nm²", "note": "The clean boundary has 0.669 fΩ m² in r²SCAN. In r²SCAN and PBEsol and LAK this cell or the clean one lacks the second, refined self-consistent run, so their difference is less sure.", "r²SCAN": 0.75, "PBEsol": 0.679, "LAK": 0.769}, {"member": "Ta in place of Al at the (112)[1-10] symmetric tilt boundary of CuAl2 (θ phase), 1.21 per nm²", "note": "The clean boundary has 0.588 fΩ m² in r²SCAN. Its disturbed atoms lie in separate layers, or spread over more than 9 Å, so it may include a fault beside the named boundary, and its values are those of the whole. Few or none of the search's random starts led straight to this form, so a lower one may well exist. In r²SCAN and PBEsol and LAK this cell or the clean one lacks the second, refined self-consistent run, so their difference is less sure.", "r²SCAN": 0.301, "PBEsol": 0.289, "LAK": 0.308}, {"member": "Ta in place of Al at the (211) twin boundary of CuAl2 (θ phase), 2.71 per nm²", "note": "The clean boundary has 0.914 fΩ m² in r²SCAN. Its disturbed atoms lie in separate layers, or spread over more than 9 Å, so it may include a fault beside the named boundary, and its values are those of the whole. From its start at the searched site the grains slid by 0.5 Å, and neighbours' distances changed by up to 0.2 Å. So the boundary has changed its form, and the added resistance includes that. In r²SCAN and PBEsol and LAK this cell or the clean one lacks the second, refined self-consistent run, so their difference is less sure.", "r²SCAN": 0.317, "PBEsol": 0.291, "LAK": 0.298}, {"member": "Ta in place of Al at the Σ11 (113)[1-10] symmetric tilt boundary of Al3Sc (L12), 1.81 per nm²", "note": "The clean boundary has 1.74 fΩ m² in r²SCAN. In r²SCAN and PBEsol and LAK this cell or the clean one lacks the second, refined self-consistent run, so their difference is less sure.", "r²SCAN": 0.02, "PBEsol": 0.02, "LAK": 0.0}, {"member": "Ta in place of Al at the Σ3 (111)[1-10] symmetric tilt boundary of NiAl (CsCl type), 3.52 per nm²", "note": "The clean boundary has 0.7 fΩ m² in r²SCAN. In r²SCAN and PBEsol and LAK this cell or the clean one lacks the second, refined self-consistent run, so their difference is less sure.", "r²SCAN": 0.846, "PBEsol": 0.819, "LAK": 0.88}, {"member": "Ta in place of Al at the Σ3 (111)[1-10] symmetric tilt boundary of RuAl (CsCl type), 3.24 per nm²", "note": "The clean boundary has 1.5 fΩ m² in r²SCAN. In r²SCAN the guest hardly binds to this boundary, if at all, so it wouldn't gather there. Its site lies 1.9 Å from the plane. In r²SCAN and PBEsol and LAK this cell or the clean one lacks the second, refined self-consistent run, so their difference is less sure.", "r²SCAN": -0.13, "PBEsol": -0.17, "LAK": -0.1}, {"member": "Ta in place of Al at the Σ3 (112)[1-10] symmetric tilt boundary of NiAl (CsCl type), 2.49 per nm²", "note": "The clean boundary has 0.291 fΩ m² in r²SCAN. In r²SCAN and PBEsol and LAK this cell or the clean one lacks the second, refined self-consistent run, so their difference is less sure.", "r²SCAN": 0.371, "PBEsol": 0.375, "LAK": 0.355}, {"member": "Ta in place of Al at the Σ3 (112)[1-10] symmetric tilt boundary of RuAl (CsCl type), 2.29 per nm²", "note": "The clean boundary has 0.655 fΩ m² in r²SCAN. In r²SCAN and PBEsol and LAK this cell or the clean one lacks the second, refined self-consistent run, so their difference is less sure.", "r²SCAN": 0.079, "PBEsol": 0.086, "LAK": 0.065}, {"member": "Ta in place of Al at the Σ5 (210)[001] symmetric tilt boundary of Al3Sc (L12), 2.68 per nm²", "note": "The clean boundary has 1.54 fΩ m² in r²SCAN. In r²SCAN and PBEsol and LAK this cell or the clean one lacks the second, refined self-consistent run, so their difference is less sure.", "r²SCAN": 1.15, "PBEsol": 1.17, "LAK": 1.13}, {"member": "Ta in place of Al at the Σ5 (310)[001] symmetric tilt boundary of Al3Sc (L12), 1.89 per nm²", "note": "The clean boundary has 1.79 fΩ m² in r²SCAN. In r²SCAN and PBEsol and LAK this cell or the clean one lacks the second, refined self-consistent run, so their difference is less sure.", "r²SCAN": 0.05, "PBEsol": 0.05, "LAK": 0.05}, {"member": "Ta in place of Al at the Σ5 (310)[001] symmetric tilt boundary of CuAl2 (θ phase), 2.2 per nm²", "note": "The clean boundary has 0.502 fΩ m² in r²SCAN. Its disturbed atoms lie in separate layers, or spread over more than 9 Å, so it may include a fault beside the named boundary, and its values are those of the whole. In r²SCAN and PBEsol and LAK this cell or the clean one lacks the second, refined self-consistent run, so their difference is less sure.", "r²SCAN": 0.383, "PBEsol": 0.423, "LAK": 0.362}, {"member": "Ta in place of Al at the Σ5 (310)[001] symmetric tilt boundary of NiAl (CsCl type), 3.86 per nm²", "note": "The clean boundary has 0.575 fΩ m² in r²SCAN. From its start at the searched site the grains slid by 0.5 Å, and neighbours' distances changed by up to 0.7 Å. So the boundary has changed its form, and the added resistance includes that. In r²SCAN and PBEsol and LAK this cell or the clean one lacks the second, refined self-consistent run, so their difference is less sure.", "r²SCAN": 0.3, "PBEsol": 0.287, "LAK": 0.311}, {"member": "Ta in place of Al at the Σ5 (310)[001] symmetric tilt boundary of RuAl (CsCl type), 3.55 per nm²", "note": "The clean boundary has 2.39 fΩ m² in r²SCAN. In r²SCAN the guest hardly binds to this boundary, if at all, so it wouldn't gather there. Its site lies 3.3 Å from the plane, inside a grain. In r²SCAN and PBEsol and LAK this cell or the clean one lacks the second, refined self-consistent run, so their difference is less sure. In the transmission's longer slab r²SCAN leaves a force of 0.12 eV/Å on a relaxed atom.", "r²SCAN": 0.12, "PBEsol": 0.15, "LAK": 0.11}, {"member": "Ta in place of Al at the Σ9 (221)[1-10] symmetric tilt boundary of NiAl (CsCl type), 4.06 per nm²", "note": "The clean boundary has 1.11 fΩ m² in r²SCAN. Few or none of the search's random starts led straight to this form, so a lower one may well exist. In r²SCAN and PBEsol and LAK this cell or the clean one lacks the second, refined self-consistent run, so their difference is less sure.", "r²SCAN": 0.33, "PBEsol": 0.34, "LAK": 0.33}, {"member": "Ta in place of Co at the Σ11 (113)[1-10] symmetric tilt boundary of CoSi2 (fluorite), 2.13 per nm²", "note": "The clean boundary has 1.99 fΩ m² in r²SCAN. In r²SCAN and PBEsol and LAK this cell or the clean one lacks the second, refined self-consistent run, so their difference is less sure.", "r²SCAN": 0.5, "PBEsol": 0.43, "LAK": 0.56}, {"member": "Ta in place of Cu at the (101)[010] symmetric tilt boundary of CuAl2 (θ phase), 1.08 per nm²", "note": "The clean boundary has 0.669 fΩ m² in r²SCAN. In r²SCAN and PBEsol and LAK this cell or the clean one lacks the second, refined self-consistent run, so their difference is less sure.", "r²SCAN": 0.237, "PBEsol": 0.206, "LAK": 0.249}, {"member": "Ta in place of Cu at the (112)[1-10] symmetric tilt boundary of CuAl2 (θ phase), 1.21 per nm²", "note": "The clean boundary has 0.588 fΩ m² in r²SCAN. Its disturbed atoms lie in separate layers, or spread over more than 9 Å, so it may include a fault beside the named boundary, and its values are those of the whole. Few or none of the search's random starts led straight to this form, so a lower one may well exist. In r²SCAN and PBEsol and LAK this cell or the clean one lacks the second, refined self-consistent run, so their difference is less sure.", "r²SCAN": 0.288, "PBEsol": 0.295, "LAK": 0.287}, {"member": "Ta in place of Cu at the (211) twin boundary of CuAl2 (θ phase), 2.71 per nm²", "note": "The clean boundary has 0.914 fΩ m² in r²SCAN. Its disturbed atoms lie in separate layers, or spread over more than 9 Å, so it may include a fault beside the named boundary, and its values are those of the whole. The dilute search set a lower form aside, since the host changed in it or the guest left. From its start at the searched site the grains slid by 0.5 Å, and neighbours' distances changed by up to 0.3 Å. So the boundary has changed its form, and the added resistance includes that. In r²SCAN and PBEsol and LAK this cell or the clean one lacks the second, refined self-consistent run, so their difference is less sure.", "r²SCAN": 0.269, "PBEsol": 0.264, "LAK": 0.261}, {"member": "Ta in place of Cu at the Σ5 (310)[001] symmetric tilt boundary of CuAl2 (θ phase), 1.1 per nm²", "note": "The clean boundary has 0.502 fΩ m² in r²SCAN. Its disturbed atoms lie in separate layers, or spread over more than 9 Å, so it may include a fault beside the named boundary, and its values are those of the whole. The dilute search set a lower form aside, since the host changed in it or the guest left. In r²SCAN and PBEsol and LAK this cell or the clean one lacks the second, refined self-consistent run, so their difference is less sure.", "r²SCAN": 0.286, "PBEsol": 0.286, "LAK": 0.287}, {"member": "Ta in place of Mo at the (112)[1-10] symmetric tilt boundary of MoSi2 (C11b), 2.44 per nm²", "note": "The clean boundary has 14.8 fΩ m² in r²SCAN. In r²SCAN and PBEsol and LAK this cell or the clean one lacks the second, refined self-consistent run, so their difference is less sure. That matters more in this crystal. In the transmission's longer slab r²SCAN leaves a force of 0.11 eV/Å on a relaxed atom. In r²SCAN, PBEsol and LAK: a crystal has few channels. ", "r²SCAN": 17.6, "PBEsol": 14.4, "LAK": 22.6}, {"member": "Ta in place of Ni at the Σ3 (111)[1-10] symmetric tilt boundary of NiAl (CsCl type), 3.52 per nm²", "note": "The clean boundary has 0.7 fΩ m² in r²SCAN. From its start at the searched site the grains slid by 0.3 Å, and neighbours' distances changed by up to 0.9 Å. So the boundary has changed its form, and the added resistance includes that. In r²SCAN and PBEsol and LAK this cell or the clean one lacks the second, refined self-consistent run, so their difference is less sure.", "r²SCAN": 0.848, "PBEsol": 0.799, "LAK": 0.91}, {"member": "Ta in place of Ni at the Σ3 (112)[1-10] symmetric tilt boundary of NiAl (CsCl type), 2.49 per nm²", "note": "The clean boundary has 0.291 fΩ m² in r²SCAN. In r²SCAN and PBEsol and LAK this cell or the clean one lacks the second, refined self-consistent run, so their difference is less sure.", "r²SCAN": 0.439, "PBEsol": 0.431, "LAK": 0.442}, {"member": "Ta in place of Ni at the Σ5 (310)[001] symmetric tilt boundary of NiAl (CsCl type), 3.86 per nm²", "note": "The clean boundary has 0.575 fΩ m² in r²SCAN. In r²SCAN and PBEsol and LAK this cell or the clean one lacks the second, refined self-consistent run, so their difference is less sure.", "r²SCAN": 0.488, "PBEsol": 0.484, "LAK": 0.507}, {"member": "Ta in place of Ni at the Σ9 (221)[1-10] symmetric tilt boundary of NiAl (CsCl type), 4.06 per nm²", "note": "The clean boundary has 1.11 fΩ m² in r²SCAN. Few or none of the search's random starts led straight to this form, so a lower one may well exist. In r²SCAN and PBEsol and LAK this cell or the clean one lacks the second, refined self-consistent run, so their difference is less sure.", "r²SCAN": 0.08, "PBEsol": 0.08, "LAK": 0.05}, {"member": "Ta in place of Ru at the Σ3 (111)[1-10] symmetric tilt boundary of RuAl (CsCl type), 3.24 per nm²", "note": "The clean boundary has 1.5 fΩ m² in r²SCAN. In r²SCAN and PBEsol and LAK this cell or the clean one lacks the second, refined self-consistent run, so their difference is less sure.", "r²SCAN": 0.56, "PBEsol": 0.52, "LAK": 0.6}, {"member": "Ta in place of Ru at the Σ3 (112)[1-10] symmetric tilt boundary of RuAl (CsCl type), 2.29 per nm²", "note": "The clean boundary has 0.655 fΩ m² in r²SCAN. From its start at the searched site the grains slid by 0.4 Å, and neighbours' distances changed by up to 0.3 Å. So the boundary has changed its form, and the added resistance includes that. In r²SCAN and PBEsol and LAK this cell or the clean one lacks the second, refined self-consistent run, so their difference is less sure.", "r²SCAN": 0.422, "PBEsol": 0.438, "LAK": 0.414}, {"member": "Ta in place of Ru at the Σ5 (310)[001] symmetric tilt boundary of RuAl (CsCl type), 3.55 per nm²", "note": "The clean boundary has 2.39 fΩ m² in r²SCAN. In r²SCAN and PBEsol and LAK this cell or the clean one lacks the second, refined self-consistent run, so their difference is less sure. In the transmission's longer slab r²SCAN leaves a force of 0.11 eV/Å on a relaxed atom.", "r²SCAN": 0.57, "PBEsol": 0.59, "LAK": 0.63}, {"member": "Ta in place of Sc at the Σ3 (112)[1-10] symmetric tilt boundary of Al3Sc (L12), 1.22 per nm²", "note": "The clean boundary has 1.78 fΩ m² in r²SCAN. In r²SCAN and PBEsol and LAK this cell or the clean one lacks the second, refined self-consistent run, so their difference is less sure. In the transmission's longer slab r²SCAN leaves a force of 0.10 eV/Å on a relaxed atom.", "r²SCAN": 0.07, "PBEsol": 0.07, "LAK": 0.08}, {"member": "Ta in place of Sc at the Σ5 (210)[001] symmetric tilt boundary of Al3Sc (L12), 2.68 per nm²", "note": "The clean boundary has 1.54 fΩ m² in r²SCAN. In r²SCAN and PBEsol and LAK this cell or the clean one lacks the second, refined self-consistent run, so their difference is less sure.", "r²SCAN": 0.45, "PBEsol": 0.49, "LAK": 0.43}, {"member": "Ta in place of Sc at the Σ5 (310)[001] symmetric tilt boundary of Al3Sc (L12), 1.89 per nm²", "note": "The clean boundary has 1.79 fΩ m² in r²SCAN. In r²SCAN and PBEsol and LAK this cell or the clean one lacks the second, refined self-consistent run, so their difference is less sure.", "r²SCAN": 0.05, "PBEsol": 0.04, "LAK": 0.06}, {"member": "Ta in place of Si at the (011) twin boundary of TiSi2 (C54), 3.53 per nm²", "note": "The clean boundary has 0.827 fΩ m² in r²SCAN. In r²SCAN and PBEsol and LAK this cell or the clean one lacks the second, refined self-consistent run, so their difference is less sure.", "r²SCAN": 0.892, "PBEsol": 0.897, "LAK": 0.91}, {"member": "Ta in place of Si at the (112)[1-10] symmetric tilt boundary of MoSi2 (C11b), 1.22 per nm²", "note": "The clean boundary has 14.8 fΩ m² in r²SCAN. The methods differ by more than twofold on what the guest adds, so its size is unsettled. In r²SCAN and PBEsol and LAK this cell or the clean one lacks the second, refined self-consistent run, so their difference is less sure. That matters more in this crystal. In the transmission's longer slab r²SCAN leaves a force of 0.11 eV/Å on a relaxed atom. In r²SCAN, PBEsol and LAK: a crystal has few channels. ", "r²SCAN": -1.8, "PBEsol": -2.2, "LAK": -1.2}, {"member": "Ta in place of Si at the (113) twin boundary of TiSi2 (C54), 2.79 per nm²", "note": "The clean boundary has 1.67 fΩ m² in r²SCAN. In r²SCAN and PBEsol and LAK this cell or the clean one lacks the second, refined self-consistent run, so their difference is less sure.", "r²SCAN": 0.12, "PBEsol": 0.14, "LAK": 0.11}, {"member": "Ta in place of Si at the (131) twin boundary of TiSi2 (C54), 2.74 per nm²", "note": "The clean boundary has 1.94 fΩ m² in r²SCAN. In r²SCAN and PBEsol and LAK this cell or the clean one lacks the second, refined self-consistent run, so their difference is less sure.", "r²SCAN": 0.76, "PBEsol": 0.76, "LAK": 0.75}, {"member": "Ta in place of Si at the Σ11 (113)[1-10] symmetric tilt boundary of CoSi2 (fluorite), 2.13 per nm²", "note": "The clean boundary has 1.99 fΩ m² in r²SCAN. In r²SCAN and PBEsol and LAK this cell or the clean one lacks the second, refined self-consistent run, so their difference is less sure.", "r²SCAN": 1.3, "PBEsol": 1.24, "LAK": 1.33}, {"member": "Ta in place of Si at the Σ5 (310)[001] symmetric tilt boundary of CoSi2 (fluorite), 1.12 per nm²", "note": "The clean boundary has 2.35 fΩ m² in r²SCAN. Few or none of the search's random starts led straight to this form, so a lower one may well exist. In r²SCAN and PBEsol and LAK this cell or the clean one lacks the second, refined self-consistent run, so their difference is less sure.", "r²SCAN": 0.13, "PBEsol": 0.12, "LAK": 0.14}, {"member": "Ta in place of Ti at the (011) twin boundary of TiSi2 (C54), 3.53 per nm²", "note": "The clean boundary has 0.827 fΩ m² in r²SCAN. In r²SCAN the guest hardly binds to this boundary, if at all, so it wouldn't gather there. Its site lies 3.0 Å from the plane, inside a grain. In r²SCAN and PBEsol and LAK this cell or the clean one lacks the second, refined self-consistent run, so their difference is less sure.", "r²SCAN": 0.261, "PBEsol": 0.264, "LAK": 0.263}, {"member": "Ta in place of Ti at the (113) twin boundary of TiSi2 (C54), 2.79 per nm²", "note": "The clean boundary has 1.67 fΩ m² in r²SCAN. In r²SCAN the guest hardly binds to this boundary, if at all, so it wouldn't gather there. Its site lies 3.5 Å from the plane, inside a grain. In r²SCAN and PBEsol and LAK this cell or the clean one lacks the second, refined self-consistent run, so their difference is less sure.", "r²SCAN": 0.24, "PBEsol": 0.25, "LAK": 0.23}, {"member": "Ta in place of Ti at the (131) twin boundary of TiSi2 (C54), 2.74 per nm²", "note": "The clean boundary has 1.94 fΩ m² in r²SCAN. In r²SCAN the guest hardly binds to this boundary, if at all, so it wouldn't gather there. Its site lies 0.4 Å from the plane. In r²SCAN and PBEsol and LAK this cell or the clean one lacks the second, refined self-consistent run, so their difference is less sure.", "r²SCAN": 0.11, "PBEsol": 0.1, "LAK": 0.11}], "agreement": {"margin": 0.004, "all methods": {"on_each_member's_sign": {"agree": 100, "disagree": 1, "too_close_to_tell": 5}, "on_each_pair's_order": {"agree": 5294, "disagree": 132, "too_close_to_tell": 139}}, "PBEsol against r²SCAN": {"on_each_member's_sign": {"agree": 104, "disagree": 0, "too_close_to_tell": 2}, "on_each_pair's_order": {"agree": 5418, "disagree": 28, "too_close_to_tell": 119}, "mean_difference": -0.0383, "mean_absolute_difference_as_percent_of_the_mean_size": 9.8, "mean_absolute_difference_in_changes_between_members_as_percent_of_their_mean_size": 12.8}, "LAK against r²SCAN": {"on_each_member's_sign": {"agree": 100, "disagree": 1, "too_close_to_tell": 5}, "on_each_pair's_order": {"agree": 5358, "disagree": 70, "too_close_to_tell": 137}, "mean_difference": 0.0588, "mean_absolute_difference_as_percent_of_the_mean_size": 14.4, "mean_absolute_difference_in_changes_between_members_as_percent_of_their_mean_size": 18.8}, "PBEsol+SOC against r²SCAN": {"on_each_member's_sign": {"agree": 12, "disagree": 1, "too_close_to_tell": 1}, "on_each_pair's_order": {"agree": 78, "disagree": 8, "too_close_to_tell": 5}, "mean_difference": 0.0115, "mean_absolute_difference_as_percent_of_the_mean_size": 14.6, "mean_absolute_difference_in_changes_between_members_as_percent_of_their_mean_size": 25.4}}}, {"quantity": "the added resistance, in % of the clean boundary's", "methods_and_checks": [{"for": ["Ta at the Σ11 (113)[1-10] symmetric tilt boundary of Cu (fcc), 3.14 per nm²", "Ta at the Σ11 (332)[1-10] symmetric tilt boundary of Cu (fcc), 3.34 per nm²", "Ta at the Σ13 (320)[001] symmetric tilt boundary of Cu (fcc), 4.34 per nm²", "Ta at the Σ13 (431)[-111] symmetric tilt boundary of Cu (fcc), 3.07 per nm²", "Ta at the Σ13 (510)[001] symmetric tilt boundary of Cu (fcc), 3.07 per nm²", "Ta at the Σ17 (410)[001] symmetric tilt boundary of Cu (fcc), 3.79 per nm²", "Ta at the Σ19 (331)[1-10] symmetric tilt boundary of Cu (fcc), 3.59 per nm²", "Ta at the Σ27 (115)[1-10] symmetric tilt boundary of Cu (fcc), 3.01 per nm²", "Ta at the Σ3 (111)[1-10] symmetric tilt boundary of Cu (fcc), 3.01 per nm²", "Ta at the Σ3 (112)[1-10] symmetric tilt boundary of Cu (fcc), 3.19 per nm²", "Ta at the Σ5 (001) twist boundary of Cu (fcc), 3.13 per nm²", "Ta at the Σ5 (210)[001] symmetric tilt boundary of Cu (fcc), 3.5 per nm²", "Ta at the Σ5 (310)[001] symmetric tilt boundary of Cu (fcc), 2.47 per nm²", "Ta at the Σ7 (111) twist boundary of Cu (fcc), 2.58 per nm²", "Ta at the Σ7 (321)[-111] symmetric tilt boundary of Cu (fcc), 4.18 per nm²", "Ta at the Σ9 (111)/(-1-15)[1-10] asymmetric tilt boundary of Cu (fcc), 3.01 per nm²", "Ta at the Σ9 (114)[1-10] symmetric tilt boundary of Cu (fcc), 3.69 per nm²", "Ta at the Σ9 (221)[1-10] symmetric tilt boundary of Cu (fcc), 2.61 per nm²", "Ta at the (10-11)[1-210] symmetric tilt boundary of Ru (hcp), 2.53 per nm²", "Ta at the (10-12)[1-210] symmetric tilt boundary of Ru (hcp), 2.92 per nm²", "Ta at the (10-13)[1-210] symmetric tilt boundary of Ru (hcp), 2.25 per nm²", "Ta at the (11-21)[1-100] symmetric tilt boundary of Ru (hcp), 2.39 per nm²", "Ta at the (11-22)[1-100] symmetric tilt boundary of Ru (hcp), 4.23 per nm²", "Ta at the (11-23)[1-100] symmetric tilt boundary of Ru (hcp), 3.63 per nm²", "Ta at the (11-24)[1-100] symmetric tilt boundary of Ru (hcp), 3.1 per nm²", "Ta at the (20-21)[1-210] symmetric tilt boundary of Ru (hcp), 4.18 per nm²", "Ta at the (21-31) twin boundary of Ru (hcp), 3.21 per nm²", "Ta at the Σ11 (113)[1-10] symmetric tilt boundary of Mo (bcc), 3.04 per nm²", "Ta at the Σ11 (113)[1-10] symmetric tilt boundary of Rh (fcc), 2.78 per nm²", "Ta at the Σ11 (332)[1-10] symmetric tilt boundary of Mo (bcc), 4.3 per nm²", "Ta at the Σ13 (431)[-111] symmetric tilt boundary of Mo (bcc), 3.95 per nm²", "Ta at the Σ13 (510)[001] symmetric tilt boundary of Mo (bcc), 3.95 per nm²", "Ta at the Σ17 (530)[001] symmetric tilt boundary of Mo (bcc), 3.46 per nm²", "Ta at the Σ19 (116)[1-10] symmetric tilt boundary of Mo (bcc), 3.27 per nm²", "Ta at the Σ3 (110) twist boundary of Mo (bcc), 2.37 per nm²", "Ta at the Σ3 (111)[1-10] symmetric tilt boundary of Mo (bcc), 2.91 per nm²", "Ta at the Σ3 (111)[1-10] symmetric tilt boundary of Rh (fcc), 3.2 per nm²", "Ta at the Σ3 (112)[1-10] symmetric tilt boundary of Mo (bcc), 2.74 per nm²", "Ta at the Σ3 (112)[1-10] symmetric tilt boundary of Rh (fcc), 2.83 per nm²", "Ta at the Σ5 (001) twist boundary of Mo (bcc), 2.01 per nm²", "Ta at the Σ5 (001) twist boundary of Rh (fcc), 2.77 per nm²", "Ta at the Σ5 (210)[001] symmetric tilt boundary of Mo (bcc), 1.13 per nm²", "Ta at the Σ5 (210)[001] symmetric tilt boundary of Rh (fcc), 3.1 per nm²", "Ta at the Σ5 (310)[001] symmetric tilt boundary of Mo (bcc), 3.19 per nm²", "Ta at the Σ5 (310)[001] symmetric tilt boundary of Rh (fcc), 4.38 per nm²", "Ta at the Σ7 (0001) twist boundary of Ru (hcp), 2.26 per nm²", "Ta at the Σ7 (21-30)[0001] symmetric tilt boundary of Ru (hcp), 3.28 per nm²", "Ta at the Σ7 (321)[-111] symmetric tilt boundary of Mo (bcc), 2.69 per nm²", "Ta at the Σ7 (321)[-111] symmetric tilt boundary of Rh (fcc), 3.7 per nm²", "Ta at the Σ9 (114)[1-10] symmetric tilt boundary of Mo (bcc), 2.37 per nm²", "Ta at the Σ9 (114)[1-10] symmetric tilt boundary of Rh (fcc), 3.26 per nm²", "Ta at the Σ9 (221)[1-10] symmetric tilt boundary of Mo (bcc), 3.36 per nm²", "Ta at the Σ9 (221)[1-10] symmetric tilt boundary of Rh (fcc), 2.31 per nm²", "Ta in place of Al at the (101)[010] symmetric tilt boundary of CuAl2 (θ phase), 4.34 per nm²", "Ta in place of Al at the (112)[1-10] symmetric tilt boundary of CuAl2 (θ phase), 1.21 per nm²", "Ta in place of Al at the (211) twin boundary of CuAl2 (θ phase), 2.71 per nm²", "Ta in place of Al at the Σ11 (113)[1-10] symmetric tilt boundary of Al3Sc (L12), 1.81 per nm²", "Ta in place of Al at the Σ3 (111)[1-10] symmetric tilt boundary of NiAl (CsCl type), 3.52 per nm²", "Ta in place of Al at the Σ3 (111)[1-10] symmetric tilt boundary of RuAl (CsCl type), 3.24 per nm²", "Ta in place of Al at the Σ3 (112)[1-10] symmetric tilt boundary of NiAl (CsCl type), 2.49 per nm²", "Ta in place of Al at the Σ3 (112)[1-10] symmetric tilt boundary of RuAl (CsCl type), 2.29 per nm²", "Ta in place of Al at the Σ5 (210)[001] symmetric tilt boundary of Al3Sc (L12), 2.68 per nm²", "Ta in place of Al at the Σ5 (310)[001] symmetric tilt boundary of Al3Sc (L12), 1.89 per nm²", "Ta in place of Al at the Σ5 (310)[001] symmetric tilt boundary of CuAl2 (θ phase), 2.2 per nm²", "Ta in place of Al at the Σ5 (310)[001] symmetric tilt boundary of NiAl (CsCl type), 3.86 per nm²", "Ta in place of Al at the Σ5 (310)[001] symmetric tilt boundary of RuAl (CsCl type), 3.55 per nm²", "Ta in place of Al at the Σ9 (221)[1-10] symmetric tilt boundary of NiAl (CsCl type), 4.06 per nm²", "Ta in place of Co at the Σ11 (113)[1-10] symmetric tilt boundary of CoSi2 (fluorite), 2.13 per nm²", "Ta in place of Cu at the (101)[010] symmetric tilt boundary of CuAl2 (θ phase), 1.08 per nm²", "Ta in place of Cu at the (112)[1-10] symmetric tilt boundary of CuAl2 (θ phase), 1.21 per nm²", "Ta in place of Cu at the (211) twin boundary of CuAl2 (θ phase), 2.71 per nm²", "Ta in place of Cu at the Σ5 (310)[001] symmetric tilt boundary of CuAl2 (θ phase), 1.1 per nm²", "Ta in place of Mo at the (112)[1-10] symmetric tilt boundary of MoSi2 (C11b), 2.44 per nm²", "Ta in place of Ni at the Σ3 (111)[1-10] symmetric tilt boundary of NiAl (CsCl type), 3.52 per nm²", "Ta in place of Ni at the Σ3 (112)[1-10] symmetric tilt boundary of NiAl (CsCl type), 2.49 per nm²", "Ta in place of Ni at the Σ5 (310)[001] symmetric tilt boundary of NiAl (CsCl type), 3.86 per nm²", "Ta in place of Ni at the Σ9 (221)[1-10] symmetric tilt boundary of NiAl (CsCl type), 4.06 per nm²", "Ta in place of Ru at the Σ3 (111)[1-10] symmetric tilt boundary of RuAl (CsCl type), 3.24 per nm²", "Ta in place of Ru at the Σ3 (112)[1-10] symmetric tilt boundary of RuAl (CsCl type), 2.29 per nm²", "Ta in place of Ru at the Σ5 (310)[001] symmetric tilt boundary of RuAl (CsCl type), 3.55 per nm²", "Ta in place of Sc at the Σ3 (112)[1-10] symmetric tilt boundary of Al3Sc (L12), 1.22 per nm²", "Ta in place of Sc at the Σ5 (210)[001] symmetric tilt boundary of Al3Sc (L12), 2.68 per nm²", "Ta in place of Sc at the Σ5 (310)[001] symmetric tilt boundary of Al3Sc (L12), 1.89 per nm²", "Ta in place of Si at the (011) twin boundary of TiSi2 (C54), 3.53 per nm²", "Ta in place of Si at the (112)[1-10] symmetric tilt boundary of MoSi2 (C11b), 1.22 per nm²", "Ta in place of Si at the (113) twin boundary of TiSi2 (C54), 2.79 per nm²", "Ta in place of Si at the (131) twin boundary of TiSi2 (C54), 2.74 per nm²", "Ta in place of Si at the Σ11 (113)[1-10] symmetric tilt boundary of CoSi2 (fluorite), 2.13 per nm²", "Ta in place of Si at the Σ5 (310)[001] symmetric tilt boundary of CoSi2 (fluorite), 1.12 per nm²", "Ta in place of Ti at the (011) twin boundary of TiSi2 (C54), 3.53 per nm²", "Ta in place of Ti at the (113) twin boundary of TiSi2 (C54), 2.79 per nm²", "Ta in place of Ti at the (131) twin boundary of TiSi2 (C54), 2.74 per nm²"], "about": "Landauer transmission from plane-wave DFT, in r²SCAN, PBEsol and LAK (the meta-GGA of Lebeda, Aschebrock and Kümmel), across one flat, ordered boundary that r²SCAN relaxed from potentials' proposals. The resistance leaves out the perfect crystals' ballistic one. We found no usable measurement of what a known amount of an impurity adds to a boundary's resistance. On elemental metals' clean boundaries this method missed its lab check, as in earlier studies, since real polycrystals resisted up to several times as much. The guests are an ordered array, relaxed from the lowest site that a dilute search found."}, {"for": ["Ta at the Σ11 (113)[1-10] symmetric tilt boundary of Ir (fcc), 2.72 per nm²", "Ta at the Σ3 (111)[1-10] symmetric tilt boundary of Ir (fcc), 3.12 per nm²", "Ta at the Σ3 (111)[1-10] symmetric tilt boundary of W (bcc), 2.87 per nm²", "Ta at the Σ3 (112)[1-10] symmetric tilt boundary of Ir (fcc), 2.76 per nm²", "Ta at the Σ3 (112)[1-10] symmetric tilt boundary of W (bcc), 2.71 per nm²", "Ta at the Σ5 (001) twist boundary of Ir (fcc), 2.71 per nm²", "Ta at the Σ5 (210)[001] symmetric tilt boundary of Ir (fcc), 3.03 per nm²", "Ta at the Σ5 (210)[001] symmetric tilt boundary of W (bcc), 1.11 per nm²", "Ta at the Σ5 (310)[001] symmetric tilt boundary of Ir (fcc), 4.28 per nm²", "Ta at the Σ5 (310)[001] symmetric tilt boundary of W (bcc), 3.15 per nm²", "Ta at the Σ7 (321)[-111] symmetric tilt boundary of Ir (fcc), 3.62 per nm²", "Ta at the Σ9 (114)[1-10] symmetric tilt boundary of Ir (fcc), 3.19 per nm²", "Ta at the Σ9 (114)[1-10] symmetric tilt boundary of W (bcc), 2.35 per nm²", "Ta at the Σ9 (221)[1-10] symmetric tilt boundary of Ir (fcc), 2.25 per nm²"], "about": "Landauer transmission from plane-wave DFT, in r²SCAN, PBEsol, LAK (the meta-GGA of Lebeda, Aschebrock and Kümmel) and PBEsol+SOC (with spin–orbit coupling), across one flat, ordered boundary that r²SCAN relaxed from potentials' proposals. The resistance leaves out the perfect crystals' ballistic one. We found no usable measurement of what a known amount of an impurity adds to a boundary's resistance. On elemental metals' clean boundaries this method missed its lab check, as in earlier studies, since real polycrystals resisted up to several times as much. The guests are an ordered array, relaxed from the lowest site that a dilute search found."}], "members": [{"member": "Ta at the Σ11 (113)[1-10] symmetric tilt boundary of Cu (fcc), 3.14 per nm²", "note": "The clean boundary has 0.065 fΩ m² in r²SCAN. In r²SCAN and PBEsol and LAK this cell or the clean one lacks the second, refined self-consistent run, so their difference is less sure.", "r²SCAN": 1294.0, "PBEsol": 1282.0, "LAK": 1285.0}, {"member": "Ta at the Σ11 (332)[1-10] symmetric tilt boundary of Cu (fcc), 3.34 per nm²", "note": "The clean boundary has 0.183 fΩ m² in r²SCAN. In r²SCAN and PBEsol and LAK this cell or the clean one lacks the second, refined self-consistent run, so their difference is less sure.", "r²SCAN": 162.0, "PBEsol": 164.0, "LAK": 157.0}, {"member": "Ta at the Σ13 (320)[001] symmetric tilt boundary of Cu (fcc), 4.34 per nm²", "note": "The clean boundary has 0.117 fΩ m² in r²SCAN. In r²SCAN and PBEsol and LAK this cell or the clean one lacks the second, refined self-consistent run, so their difference is less sure.", "r²SCAN": 637.0, "PBEsol": 652.0, "LAK": 615.0}, {"member": "Ta at the Σ13 (431)[-111] symmetric tilt boundary of Cu (fcc), 3.07 per nm²", "note": "The clean boundary has 0.141 fΩ m² in r²SCAN. In r²SCAN and PBEsol and LAK this cell or the clean one lacks the second, refined self-consistent run, so their difference is less sure.", "r²SCAN": 359.0, "PBEsol": 366.0, "LAK": 336.0}, {"member": "Ta at the Σ13 (510)[001] symmetric tilt boundary of Cu (fcc), 3.07 per nm²", "note": "The clean boundary has 0.112 fΩ m² in r²SCAN. In r²SCAN and PBEsol and LAK this cell or the clean one lacks the second, refined self-consistent run, so their difference is less sure.", "r²SCAN": 307.0, "PBEsol": 313.0, "LAK": 301.0}, {"member": "Ta at the Σ17 (410)[001] symmetric tilt boundary of Cu (fcc), 3.79 per nm²", "note": "The clean boundary has 0.129 fΩ m² in r²SCAN. In r²SCAN and PBEsol and LAK this cell or the clean one lacks the second, refined self-consistent run, so their difference is less sure.", "r²SCAN": 343.0, "PBEsol": 347.0, "LAK": 330.0}, {"member": "Ta at the Σ19 (331)[1-10] symmetric tilt boundary of Cu (fcc), 3.59 per nm²", "note": "The clean boundary has 0.255 fΩ m² in r²SCAN. In r²SCAN and PBEsol and LAK this cell or the clean one lacks the second, refined self-consistent run, so their difference is less sure.", "r²SCAN": 134.0, "PBEsol": 136.0, "LAK": 129.0}, {"member": "Ta at the Σ27 (115)[1-10] symmetric tilt boundary of Cu (fcc), 3.01 per nm²", "note": "The clean boundary has 0.121 fΩ m² in r²SCAN. The bicrystal in which it was searched was distorted even in its grains' middles, so thicker grains may have another form. In r²SCAN and PBEsol and LAK this cell or the clean one lacks the second, refined self-consistent run, so their difference is less sure.", "r²SCAN": 275.0, "PBEsol": 276.0, "LAK": 267.0}, {"member": "Ta at the Σ3 (111)[1-10] symmetric tilt boundary of Cu (fcc), 3.01 per nm²", "note": "The clean boundary has 0.0251 fΩ m² in r²SCAN. In r²SCAN the guest hardly binds to this boundary, if at all, so it wouldn't gather there. Its site lies 2.0 Å from the plane. In r²SCAN and PBEsol and LAK this cell or the clean one lacks the second, refined self-consistent run, so their difference is less sure.", "r²SCAN": 2987.0, "PBEsol": 2783.0, "LAK": 2964.0}, {"member": "Ta at the Σ3 (112)[1-10] symmetric tilt boundary of Cu (fcc), 3.19 per nm²", "note": "The clean boundary has 0.105 fΩ m² in r²SCAN. In r²SCAN and PBEsol and LAK this cell or the clean one lacks the second, refined self-consistent run, so their difference is less sure.", "r²SCAN": 709.0, "PBEsol": 709.0, "LAK": 690.0}, {"member": "Ta at the Σ5 (001) twist boundary of Cu (fcc), 3.13 per nm²", "note": "The clean boundary has 0.158 fΩ m² in r²SCAN. In r²SCAN and PBEsol and LAK this cell or the clean one lacks the second, refined self-consistent run, so their difference is less sure.", "r²SCAN": 549.0, "PBEsol": 537.0, "LAK": 550.0}, {"member": "Ta at the Σ5 (210)[001] symmetric tilt boundary of Cu (fcc), 3.5 per nm²", "note": "The clean boundary has 0.141 fΩ m² in r²SCAN. In r²SCAN and PBEsol and LAK this cell or the clean one lacks the second, refined self-consistent run, so their difference is less sure.", "r²SCAN": 378.0, "PBEsol": 385.0, "LAK": 367.0}, {"member": "Ta at the Σ5 (310)[001] symmetric tilt boundary of Cu (fcc), 2.47 per nm²", "note": "The clean boundary has 0.153 fΩ m² in r²SCAN. In r²SCAN and PBEsol and LAK this cell or the clean one lacks the second, refined self-consistent run, so their difference is less sure.", "r²SCAN": 263.0, "PBEsol": 266.0, "LAK": 254.0}, {"member": "Ta at the Σ7 (111) twist boundary of Cu (fcc), 2.58 per nm²", "note": "The clean boundary has 0.104 fΩ m² in r²SCAN. From its start at the searched site the grains slid by 0.4 Å, and neighbours' distances changed by up to 2.0 Å. So the boundary has changed its form, and the added resistance includes that. In r²SCAN and PBEsol and LAK this cell or the clean one lacks the second, refined self-consistent run, so their difference is less sure.", "r²SCAN": 341.0, "PBEsol": 333.0, "LAK": 343.0}, {"member": "Ta at the Σ7 (321)[-111] symmetric tilt boundary of Cu (fcc), 4.18 per nm²", "note": "The clean boundary has 0.157 fΩ m² in r²SCAN. In r²SCAN and PBEsol and LAK this cell or the clean one lacks the second, refined self-consistent run, so their difference is less sure.", "r²SCAN": 342.0, "PBEsol": 346.0, "LAK": 325.0}, {"member": "Ta at the Σ9 (111)/(-1-15)[1-10] asymmetric tilt boundary of Cu (fcc), 3.01 per nm²", "note": "The clean boundary has 0.143 fΩ m² in r²SCAN. A lower candidate was set aside, since its grains had distorted to their middles or its relaxation hadn't ended. From its start at the searched site the grains slid by 0.4 Å, and neighbours' distances changed by up to 0.3 Å. So the boundary has changed its form, and the added resistance includes that. In r²SCAN and PBEsol and LAK this cell or the clean one lacks the second, refined self-consistent run, so their difference is less sure.", "r²SCAN": 211.0, "PBEsol": 209.0, "LAK": 206.0}, {"member": "Ta at the Σ9 (114)[1-10] symmetric tilt boundary of Cu (fcc), 3.69 per nm²", "note": "The clean boundary has 0.118 fΩ m² in r²SCAN. Few or none of the search's random starts led straight to this form, so a lower one may well exist. In r²SCAN and PBEsol and LAK this cell or the clean one lacks the second, refined self-consistent run, so their difference is less sure.", "r²SCAN": 332.0, "PBEsol": 336.0, "LAK": 314.0}, {"member": "Ta at the Σ9 (221)[1-10] symmetric tilt boundary of Cu (fcc), 2.61 per nm²", "note": "The clean boundary has 0.25 fΩ m² in r²SCAN. In r²SCAN and PBEsol and LAK this cell or the clean one lacks the second, refined self-consistent run, so their difference is less sure.", "r²SCAN": 218.0, "PBEsol": 216.0, "LAK": 214.0}, {"member": "Ta at the (10-11)[1-210] symmetric tilt boundary of Ru (hcp), 2.53 per nm²", "note": "The clean boundary has 0.284 fΩ m² in r²SCAN. In r²SCAN and PBEsol and LAK this cell or the clean one lacks the second, refined self-consistent run, so their difference is less sure.", "r²SCAN": 43.0, "PBEsol": 41.0, "LAK": 45.0}, {"member": "Ta at the (10-12)[1-210] symmetric tilt boundary of Ru (hcp), 2.92 per nm²", "note": "The clean boundary has 0.544 fΩ m² in r²SCAN. In r²SCAN and PBEsol and LAK this cell or the clean one lacks the second, refined self-consistent run, so their difference is less sure. In the transmission's longer slab r²SCAN leaves a force of 0.13 eV/Å on a relaxed atom.", "r²SCAN": -1.0, "PBEsol": -1.0, "LAK": -1.0}, {"member": "Ta at the (10-13)[1-210] symmetric tilt boundary of Ru (hcp), 2.25 per nm²", "note": "The clean boundary has 0.319 fΩ m² in r²SCAN. In r²SCAN and PBEsol and LAK this cell or the clean one lacks the second, refined self-consistent run, so their difference is less sure. In the transmission's longer slab r²SCAN leaves a force of 0.14 eV/Å on a relaxed atom.", "r²SCAN": 33.0, "PBEsol": 32.0, "LAK": 35.0}, {"member": "Ta at the (11-21)[1-100] symmetric tilt boundary of Ru (hcp), 2.39 per nm²", "note": "The clean boundary has 0.396 fΩ m² in r²SCAN. In r²SCAN and PBEsol and LAK this cell or the clean one lacks the second, refined self-consistent run, so their difference is less sure.", "r²SCAN": 25.0, "PBEsol": 25.0, "LAK": 27.0}, {"member": "Ta at the (11-22)[1-100] symmetric tilt boundary of Ru (hcp), 4.23 per nm²", "note": "The clean boundary has 0.392 fΩ m² in r²SCAN. In r²SCAN and PBEsol and LAK this cell or the clean one lacks the second, refined self-consistent run, so their difference is less sure.", "r²SCAN": 44.0, "PBEsol": 42.0, "LAK": 47.0}, {"member": "Ta at the (11-23)[1-100] symmetric tilt boundary of Ru (hcp), 3.63 per nm²", "note": "The clean boundary has 0.649 fΩ m² in r²SCAN. In r²SCAN and PBEsol and LAK this cell or the clean one lacks the second, refined self-consistent run, so their difference is less sure. In the transmission's longer slab r²SCAN leaves a force of 0.12 eV/Å on a relaxed atom.", "r²SCAN": 6.0, "PBEsol": 6.0, "LAK": 7.0}, {"member": "Ta at the (11-24)[1-100] symmetric tilt boundary of Ru (hcp), 3.1 per nm²", "note": "The clean boundary has 0.743 fΩ m² in r²SCAN. In r²SCAN and PBEsol and LAK this cell or the clean one lacks the second, refined self-consistent run, so their difference is less sure. In the transmission's longer slab r²SCAN leaves a force of 0.18 eV/Å on a relaxed atom.", "r²SCAN": -2.0, "PBEsol": -3.0, "LAK": 0.0}, {"member": "Ta at the (20-21)[1-210] symmetric tilt boundary of Ru (hcp), 4.18 per nm²", "note": "The clean boundary has 0.466 fΩ m² in r²SCAN. In r²SCAN and PBEsol and LAK this cell or the clean one lacks the second, refined self-consistent run, so their difference is less sure. In the transmission's longer slab r²SCAN leaves a force of 0.17 eV/Å on a relaxed atom.", "r²SCAN": 26.0, "PBEsol": 25.0, "LAK": 26.0}, {"member": "Ta at the (21-31) twin boundary of Ru (hcp), 3.21 per nm²", "note": "The clean boundary has 0.767 fΩ m² in r²SCAN. In r²SCAN and PBEsol and LAK this cell or the clean one lacks the second, refined self-consistent run, so their difference is less sure.", "r²SCAN": 16.0, "PBEsol": 14.0, "LAK": 17.0}, {"member": "Ta at the Σ11 (113)[1-10] symmetric tilt boundary of Ir (fcc), 2.72 per nm²", "note": "The clean boundary has 0.284 fΩ m² in r²SCAN. In r²SCAN and PBEsol and LAK and PBEsol+SOC this cell or the clean one lacks the second, refined self-consistent run, so their difference is less sure.", "r²SCAN": 53.0, "PBEsol": 53.0, "LAK": 53.0, "PBEsol+SOC": 47.0}, {"member": "Ta at the Σ11 (113)[1-10] symmetric tilt boundary of Mo (bcc), 3.04 per nm²", "note": "The clean boundary has 0.858 fΩ m² in r²SCAN. In r²SCAN and PBEsol and LAK this cell or the clean one lacks the second, refined self-consistent run, so their difference is less sure. In the transmission's longer slab r²SCAN leaves a force of 0.16 eV/Å on a relaxed atom.", "r²SCAN": -2.0, "PBEsol": -3.0, "LAK": -2.0}, {"member": "Ta at the Σ11 (113)[1-10] symmetric tilt boundary of Rh (fcc), 2.78 per nm²", "note": "The clean boundary has 0.194 fΩ m² in r²SCAN. In r²SCAN the guest hardly binds to this boundary, if at all, so it wouldn't gather there. Its site lies 1.2 Å from the plane. In r²SCAN and PBEsol and LAK this cell or the clean one lacks the second, refined self-consistent run, so their difference is less sure.", "r²SCAN": 57.0, "PBEsol": 54.0, "LAK": 60.0}, {"member": "Ta at the Σ11 (332)[1-10] symmetric tilt boundary of Mo (bcc), 4.3 per nm²", "note": "The clean boundary has 0.914 fΩ m² in r²SCAN. In r²SCAN and PBEsol and LAK this cell or the clean one lacks the second, refined self-consistent run, so their difference is less sure. In the transmission's longer slab r²SCAN leaves a force of 0.13 eV/Å on a relaxed atom.", "r²SCAN": -3.0, "PBEsol": -4.0, "LAK": -2.0}, {"member": "Ta at the Σ13 (431)[-111] symmetric tilt boundary of Mo (bcc), 3.95 per nm²", "note": "The clean boundary has 0.811 fΩ m² in r²SCAN. In r²SCAN and PBEsol and LAK this cell or the clean one lacks the second, refined self-consistent run, so their difference is less sure. In the transmission's longer slab r²SCAN leaves a force of 0.12 eV/Å on a relaxed atom.", "r²SCAN": 0.0, "PBEsol": 0.0, "LAK": 0.0}, {"member": "Ta at the Σ13 (510)[001] symmetric tilt boundary of Mo (bcc), 3.95 per nm²", "note": "The clean boundary has 0.588 fΩ m² in r²SCAN. In r²SCAN and PBEsol and LAK this cell or the clean one lacks the second, refined self-consistent run, so their difference is less sure.", "r²SCAN": 3.0, "PBEsol": 2.0, "LAK": 6.0}, {"member": "Ta at the Σ17 (530)[001] symmetric tilt boundary of Mo (bcc), 3.46 per nm²", "note": "The clean boundary has 0.861 fΩ m² in r²SCAN. In r²SCAN and PBEsol and LAK this cell or the clean one lacks the second, refined self-consistent run, so their difference is less sure.", "r²SCAN": 9.0, "PBEsol": 8.0, "LAK": 10.0}, {"member": "Ta at the Σ19 (116)[1-10] symmetric tilt boundary of Mo (bcc), 3.27 per nm²", "note": "The clean boundary has 0.851 fΩ m² in r²SCAN. In r²SCAN and PBEsol and LAK this cell or the clean one lacks the second, refined self-consistent run, so their difference is less sure.", "r²SCAN": -15.0, "PBEsol": -15.0, "LAK": -15.0}, {"member": "Ta at the Σ3 (110) twist boundary of Mo (bcc), 2.37 per nm²", "note": "The clean boundary has 0.76 fΩ m² in r²SCAN. In r²SCAN the guest hardly binds to this boundary, if at all, so it wouldn't gather there. Its site lies 1.1 Å from the plane. In r²SCAN and PBEsol and LAK this cell or the clean one lacks the second, refined self-consistent run, so their difference is less sure.", "r²SCAN": 6.0, "PBEsol": 6.0, "LAK": 7.0}, {"member": "Ta at the Σ3 (111)[1-10] symmetric tilt boundary of Ir (fcc), 3.12 per nm²", "note": "The clean boundary has 0.0979 fΩ m² in r²SCAN. In r²SCAN and PBEsol and LAK and PBEsol+SOC this cell or the clean one lacks the second, refined self-consistent run, so their difference is less sure.", "r²SCAN": 218.0, "PBEsol": 211.0, "LAK": 228.0, "PBEsol+SOC": 149.0}, {"member": "Ta at the Σ3 (111)[1-10] symmetric tilt boundary of Mo (bcc), 2.91 per nm²", "note": "The clean boundary has 0.787 fΩ m² in r²SCAN. In r²SCAN the guest hardly binds to this boundary, if at all, so it wouldn't gather there. Its site lies 1.8 Å from the plane. In r²SCAN and PBEsol and LAK this cell or the clean one lacks the second, refined self-consistent run, so their difference is less sure.", "r²SCAN": 2.0, "PBEsol": 2.0, "LAK": 4.0}, {"member": "Ta at the Σ3 (111)[1-10] symmetric tilt boundary of Rh (fcc), 3.2 per nm²", "note": "The clean boundary has 0.0737 fΩ m² in r²SCAN. In r²SCAN and PBEsol and LAK this cell or the clean one lacks the second, refined self-consistent run, so their difference is less sure.", "r²SCAN": 216.0, "PBEsol": 202.0, "LAK": 247.0}, {"member": "Ta at the Σ3 (111)[1-10] symmetric tilt boundary of W (bcc), 2.87 per nm²", "note": "The clean boundary has 1.47 fΩ m² in r²SCAN. The methods differ by more than twofold on what the guest adds, so its size is unsettled. In r²SCAN and PBEsol and LAK and PBEsol+SOC this cell or the clean one lacks the second, refined self-consistent run, so their difference is less sure.", "r²SCAN": -2.0, "PBEsol": -4.0, "LAK": 1.0, "PBEsol+SOC": 2.0}, {"member": "Ta at the Σ3 (112)[1-10] symmetric tilt boundary of Ir (fcc), 2.76 per nm²", "note": "The clean boundary has 0.575 fΩ m² in r²SCAN. In r²SCAN and PBEsol and LAK and PBEsol+SOC this cell or the clean one lacks the second, refined self-consistent run, so their difference is less sure. In the transmission's longer slab r²SCAN leaves a force of 0.13 eV/Å on a relaxed atom.", "r²SCAN": 19.0, "PBEsol": 19.0, "LAK": 18.0, "PBEsol+SOC": 23.0}, {"member": "Ta at the Σ3 (112)[1-10] symmetric tilt boundary of Mo (bcc), 2.74 per nm²", "note": "The clean boundary has 0.66 fΩ m² in r²SCAN. In r²SCAN the guest hardly binds to this boundary, if at all, so it wouldn't gather there. Its site lies 0.0 Å from the plane. In r²SCAN and PBEsol and LAK this cell or the clean one lacks the second, refined self-consistent run, so their difference is less sure. In the transmission's longer slab r²SCAN leaves a force of 0.12 eV/Å on a relaxed atom.", "r²SCAN": 11.0, "PBEsol": 10.0, "LAK": 13.0}, {"member": "Ta at the Σ3 (112)[1-10] symmetric tilt boundary of Rh (fcc), 2.83 per nm²", "note": "The clean boundary has 0.368 fΩ m² in r²SCAN. In r²SCAN and PBEsol and LAK this cell or the clean one lacks the second, refined self-consistent run, so their difference is less sure. In the transmission's longer slab r²SCAN leaves a force of 0.10 eV/Å on a relaxed atom.", "r²SCAN": 25.0, "PBEsol": 23.0, "LAK": 27.0}, {"member": "Ta at the Σ3 (112)[1-10] symmetric tilt boundary of W (bcc), 2.71 per nm²", "note": "The clean boundary has 0.996 fΩ m² in r²SCAN. In r²SCAN the guest hardly binds to this boundary, if at all, so it wouldn't gather there. Its site lies 0.0 Å from the plane. In r²SCAN and PBEsol and LAK and PBEsol+SOC this cell or the clean one lacks the second, refined self-consistent run, so their difference is less sure.", "r²SCAN": 7.0, "PBEsol": 6.0, "LAK": 12.0, "PBEsol+SOC": 8.0}, {"member": "Ta at the Σ5 (001) twist boundary of Ir (fcc), 2.71 per nm²", "note": "The clean boundary has 0.604 fΩ m² in r²SCAN. In r²SCAN and PBEsol and LAK and PBEsol+SOC this cell or the clean one lacks the second, refined self-consistent run, so their difference is less sure.", "r²SCAN": 26.0, "PBEsol": 25.0, "LAK": 27.0, "PBEsol+SOC": 23.0}, {"member": "Ta at the Σ5 (001) twist boundary of Mo (bcc), 2.01 per nm²", "note": "The clean boundary has 1.12 fΩ m² in r²SCAN. In r²SCAN and PBEsol and LAK this cell or the clean one lacks the second, refined self-consistent run, so their difference is less sure. In the transmission's longer slab r²SCAN leaves a force of 0.11 eV/Å on a relaxed atom.", "r²SCAN": 5.0, "PBEsol": 4.0, "LAK": 6.0}, {"member": "Ta at the Σ5 (001) twist boundary of Rh (fcc), 2.77 per nm²", "note": "The clean boundary has 0.398 fΩ m² in r²SCAN. From its start at the searched site the grains slid by 0.8 Å, and neighbours' distances changed by up to 0.8 Å. So the boundary has changed its form, and the added resistance includes that. In r²SCAN and PBEsol and LAK this cell or the clean one lacks the second, refined self-consistent run, so their difference is less sure.", "r²SCAN": 28.0, "PBEsol": 25.0, "LAK": 30.0}, {"member": "Ta at the Σ5 (210)[001] symmetric tilt boundary of Ir (fcc), 3.03 per nm²", "note": "The clean boundary has 0.456 fΩ m² in r²SCAN. In r²SCAN and PBEsol and LAK and PBEsol+SOC this cell or the clean one lacks the second, refined self-consistent run, so their difference is less sure.", "r²SCAN": 47.0, "PBEsol": 46.0, "LAK": 47.0, "PBEsol+SOC": 43.0}, {"member": "Ta at the Σ5 (210)[001] symmetric tilt boundary of Mo (bcc), 1.13 per nm²", "note": "The clean boundary has 0.946 fΩ m² in r²SCAN. In r²SCAN and PBEsol and LAK this cell or the clean one lacks the second, refined self-consistent run, so their difference is less sure.", "r²SCAN": 0.0, "PBEsol": 0.0, "LAK": -1.0}, {"member": "Ta at the Σ5 (210)[001] symmetric tilt boundary of Rh (fcc), 3.1 per nm²", "note": "The clean boundary has 0.309 fΩ m² in r²SCAN. In r²SCAN and PBEsol and LAK this cell or the clean one lacks the second, refined self-consistent run, so their difference is less sure. In the transmission's longer slab r²SCAN leaves a force of 0.12 eV/Å on a relaxed atom.", "r²SCAN": 55.0, "PBEsol": 52.0, "LAK": 57.0}, {"member": "Ta at the Σ5 (210)[001] symmetric tilt boundary of W (bcc), 1.11 per nm²", "note": "The clean boundary has 1.41 fΩ m² in r²SCAN. In r²SCAN and PBEsol and LAK and PBEsol+SOC this cell or the clean one lacks the second, refined self-consistent run, so their difference is less sure. In the transmission's longer slab r²SCAN leaves a force of 0.14 eV/Å on a relaxed atom.", "r²SCAN": -1.0, "PBEsol": -1.0, "LAK": 0.0, "PBEsol+SOC": 0.0}, {"member": "Ta at the Σ5 (310)[001] symmetric tilt boundary of Ir (fcc), 4.28 per nm²", "note": "The clean boundary has 0.789 fΩ m² in r²SCAN. In r²SCAN and PBEsol and LAK and PBEsol+SOC this cell or the clean one lacks the second, refined self-consistent run, so their difference is less sure. In the transmission's longer slab r²SCAN leaves a force of 0.11 eV/Å on a relaxed atom.", "r²SCAN": 25.0, "PBEsol": 25.0, "LAK": 25.0, "PBEsol+SOC": 25.0}, {"member": "Ta at the Σ5 (310)[001] symmetric tilt boundary of Mo (bcc), 3.19 per nm²", "note": "The clean boundary has 0.668 fΩ m² in r²SCAN. In r²SCAN the guest hardly binds to this boundary, if at all, so it wouldn't gather there. Its site lies 0.0 Å from the plane. In r²SCAN and PBEsol and LAK this cell or the clean one lacks the second, refined self-consistent run, so their difference is less sure.", "r²SCAN": 12.0, "PBEsol": 12.0, "LAK": 12.0}, {"member": "Ta at the Σ5 (310)[001] symmetric tilt boundary of Rh (fcc), 4.38 per nm²", "note": "The clean boundary has 0.525 fΩ m² in r²SCAN. In r²SCAN and PBEsol and LAK this cell or the clean one lacks the second, refined self-consistent run, so their difference is less sure. In the transmission's longer slab r²SCAN leaves a force of 0.12 eV/Å on a relaxed atom.", "r²SCAN": 29.0, "PBEsol": 28.0, "LAK": 32.0}, {"member": "Ta at the Σ5 (310)[001] symmetric tilt boundary of W (bcc), 3.15 per nm²", "note": "The clean boundary has 1.13 fΩ m² in r²SCAN. In r²SCAN and PBEsol and LAK and PBEsol+SOC this cell or the clean one lacks the second, refined self-consistent run, so their difference is less sure.", "r²SCAN": 9.0, "PBEsol": 9.0, "LAK": 13.0, "PBEsol+SOC": 12.0}, {"member": "Ta at the Σ7 (0001) twist boundary of Ru (hcp), 2.26 per nm²", "note": "The clean boundary has 0.627 fΩ m² in r²SCAN. From its start at the searched site the grains slid by 0.4 Å, and neighbours' distances changed by up to 1.2 Å. So the boundary has changed its form, and the added resistance includes that. In r²SCAN and PBEsol and LAK this cell or the clean one lacks the second, refined self-consistent run, so their difference is less sure.", "r²SCAN": 13.0, "PBEsol": 13.0, "LAK": 14.0}, {"member": "Ta at the Σ7 (21-30)[0001] symmetric tilt boundary of Ru (hcp), 3.28 per nm²", "note": "The clean boundary has 0.576 fΩ m² in r²SCAN. In r²SCAN and PBEsol and LAK this cell or the clean one lacks the second, refined self-consistent run, so their difference is less sure.", "r²SCAN": 16.0, "PBEsol": 16.0, "LAK": 18.0}, {"member": "Ta at the Σ7 (321)[-111] symmetric tilt boundary of Ir (fcc), 3.62 per nm²", "note": "The clean boundary has 0.755 fΩ m² in r²SCAN. In r²SCAN and PBEsol and LAK and PBEsol+SOC this cell or the clean one lacks the second, refined self-consistent run, so their difference is less sure.", "r²SCAN": 14.0, "PBEsol": 14.0, "LAK": 13.0, "PBEsol+SOC": 16.0}, {"member": "Ta at the Σ7 (321)[-111] symmetric tilt boundary of Mo (bcc), 2.69 per nm²", "note": "The clean boundary has 0.767 fΩ m² in r²SCAN. In r²SCAN and PBEsol and LAK this cell or the clean one lacks the second, refined self-consistent run, so their difference is less sure. In the transmission's longer slab r²SCAN leaves a force of 0.12 eV/Å on a relaxed atom.", "r²SCAN": 9.0, "PBEsol": 7.0, "LAK": 10.0}, {"member": "Ta at the Σ7 (321)[-111] symmetric tilt boundary of Rh (fcc), 3.7 per nm²", "note": "The clean boundary has 0.503 fΩ m² in r²SCAN. In r²SCAN and PBEsol and LAK this cell or the clean one lacks the second, refined self-consistent run, so their difference is less sure.", "r²SCAN": 25.0, "PBEsol": 24.0, "LAK": 27.0}, {"member": "Ta at the Σ9 (114)[1-10] symmetric tilt boundary of Ir (fcc), 3.19 per nm²", "note": "The clean boundary has 0.55 fΩ m² in r²SCAN. Few or none of the search's random starts led straight to this form, so a lower one may well exist. In r²SCAN and PBEsol and LAK and PBEsol+SOC this cell or the clean one lacks the second, refined self-consistent run, so their difference is less sure.", "r²SCAN": 30.0, "PBEsol": 30.0, "LAK": 30.0, "PBEsol+SOC": 28.0}, {"member": "Ta at the Σ9 (114)[1-10] symmetric tilt boundary of Mo (bcc), 2.37 per nm²", "note": "The clean boundary has 0.891 fΩ m² in r²SCAN. In r²SCAN and PBEsol and LAK this cell or the clean one lacks the second, refined self-consistent run, so their difference is less sure.", "r²SCAN": -5.0, "PBEsol": -5.0, "LAK": -6.0}, {"member": "Ta at the Σ9 (114)[1-10] symmetric tilt boundary of Rh (fcc), 3.26 per nm²", "note": "The clean boundary has 0.41 fΩ m² in r²SCAN. In r²SCAN and PBEsol and LAK this cell or the clean one lacks the second, refined self-consistent run, so their difference is less sure.", "r²SCAN": 34.0, "PBEsol": 34.0, "LAK": 34.0}, {"member": "Ta at the Σ9 (114)[1-10] symmetric tilt boundary of W (bcc), 2.35 per nm²", "note": "The clean boundary has 1.32 fΩ m² in r²SCAN. In r²SCAN and PBEsol and LAK and PBEsol+SOC this cell or the clean one lacks the second, refined self-consistent run, so their difference is less sure. In the transmission's longer slab r²SCAN leaves a force of 0.11 eV/Å on a relaxed atom.", "r²SCAN": -4.0, "PBEsol": -4.0, "LAK": -4.0, "PBEsol+SOC": -4.0}, {"member": "Ta at the Σ9 (221)[1-10] symmetric tilt boundary of Ir (fcc), 2.25 per nm²", "note": "The clean boundary has 0.634 fΩ m² in r²SCAN. In r²SCAN and PBEsol and LAK and PBEsol+SOC this cell or the clean one lacks the second, refined self-consistent run, so their difference is less sure.", "r²SCAN": 22.0, "PBEsol": 22.0, "LAK": 23.0, "PBEsol+SOC": 19.0}, {"member": "Ta at the Σ9 (221)[1-10] symmetric tilt boundary of Mo (bcc), 3.36 per nm²", "note": "The clean boundary has 0.894 fΩ m² in r²SCAN. In r²SCAN and PBEsol and LAK this cell or the clean one lacks the second, refined self-consistent run, so their difference is less sure. In the transmission's longer slab r²SCAN leaves a force of 0.11 eV/Å on a relaxed atom.", "r²SCAN": -19.0, "PBEsol": -16.0, "LAK": -22.0}, {"member": "Ta at the Σ9 (221)[1-10] symmetric tilt boundary of Rh (fcc), 2.31 per nm²", "note": "The clean boundary has 0.404 fΩ m² in r²SCAN. In r²SCAN and PBEsol and LAK this cell or the clean one lacks the second, refined self-consistent run, so their difference is less sure.", "r²SCAN": 28.0, "PBEsol": 27.0, "LAK": 29.0}, {"member": "Ta in place of Al at the (101)[010] symmetric tilt boundary of CuAl2 (θ phase), 4.34 per nm²", "note": "The clean boundary has 0.669 fΩ m² in r²SCAN. In r²SCAN and PBEsol and LAK this cell or the clean one lacks the second, refined self-consistent run, so their difference is less sure.", "r²SCAN": 112.0, "PBEsol": 106.0, "LAK": 114.0}, {"member": "Ta in place of Al at the (112)[1-10] symmetric tilt boundary of CuAl2 (θ phase), 1.21 per nm²", "note": "The clean boundary has 0.588 fΩ m² in r²SCAN. Its disturbed atoms lie in separate layers, or spread over more than 9 Å, so it may include a fault beside the named boundary, and its values are those of the whole. Few or none of the search's random starts led straight to this form, so a lower one may well exist. In r²SCAN and PBEsol and LAK this cell or the clean one lacks the second, refined self-consistent run, so their difference is less sure.", "r²SCAN": 51.0, "PBEsol": 56.0, "LAK": 50.0}, {"member": "Ta in place of Al at the (211) twin boundary of CuAl2 (θ phase), 2.71 per nm²", "note": "The clean boundary has 0.914 fΩ m² in r²SCAN. Its disturbed atoms lie in separate layers, or spread over more than 9 Å, so it may include a fault beside the named boundary, and its values are those of the whole. From its start at the searched site the grains slid by 0.5 Å, and neighbours' distances changed by up to 0.2 Å. So the boundary has changed its form, and the added resistance includes that. In r²SCAN and PBEsol and LAK this cell or the clean one lacks the second, refined self-consistent run, so their difference is less sure.", "r²SCAN": 35.0, "PBEsol": 34.0, "LAK": 31.0}, {"member": "Ta in place of Al at the Σ11 (113)[1-10] symmetric tilt boundary of Al3Sc (L12), 1.81 per nm²", "note": "The clean boundary has 1.74 fΩ m² in r²SCAN. In r²SCAN and PBEsol and LAK this cell or the clean one lacks the second, refined self-consistent run, so their difference is less sure.", "r²SCAN": 1.0, "PBEsol": 1.0, "LAK": 0.0}, {"member": "Ta in place of Al at the Σ3 (111)[1-10] symmetric tilt boundary of NiAl (CsCl type), 3.52 per nm²", "note": "The clean boundary has 0.7 fΩ m² in r²SCAN. In r²SCAN and PBEsol and LAK this cell or the clean one lacks the second, refined self-consistent run, so their difference is less sure.", "r²SCAN": 121.0, "PBEsol": 121.0, "LAK": 123.0}, {"member": "Ta in place of Al at the Σ3 (111)[1-10] symmetric tilt boundary of RuAl (CsCl type), 3.24 per nm²", "note": "The clean boundary has 1.5 fΩ m² in r²SCAN. In r²SCAN the guest hardly binds to this boundary, if at all, so it wouldn't gather there. Its site lies 1.9 Å from the plane. In r²SCAN and PBEsol and LAK this cell or the clean one lacks the second, refined self-consistent run, so their difference is less sure.", "r²SCAN": -8.0, "PBEsol": -11.0, "LAK": -6.0}, {"member": "Ta in place of Al at the Σ3 (112)[1-10] symmetric tilt boundary of NiAl (CsCl type), 2.49 per nm²", "note": "The clean boundary has 0.291 fΩ m² in r²SCAN. In r²SCAN and PBEsol and LAK this cell or the clean one lacks the second, refined self-consistent run, so their difference is less sure.", "r²SCAN": 127.0, "PBEsol": 134.0, "LAK": 116.0}, {"member": "Ta in place of Al at the Σ3 (112)[1-10] symmetric tilt boundary of RuAl (CsCl type), 2.29 per nm²", "note": "The clean boundary has 0.655 fΩ m² in r²SCAN. In r²SCAN and PBEsol and LAK this cell or the clean one lacks the second, refined self-consistent run, so their difference is less sure.", "r²SCAN": 12.0, "PBEsol": 14.0, "LAK": 9.0}, {"member": "Ta in place of Al at the Σ5 (210)[001] symmetric tilt boundary of Al3Sc (L12), 2.68 per nm²", "note": "The clean boundary has 1.54 fΩ m² in r²SCAN. In r²SCAN and PBEsol and LAK this cell or the clean one lacks the second, refined self-consistent run, so their difference is less sure.", "r²SCAN": 75.0, "PBEsol": 79.0, "LAK": 72.0}, {"member": "Ta in place of Al at the Σ5 (310)[001] symmetric tilt boundary of Al3Sc (L12), 1.89 per nm²", "note": "The clean boundary has 1.79 fΩ m² in r²SCAN. In r²SCAN and PBEsol and LAK this cell or the clean one lacks the second, refined self-consistent run, so their difference is less sure.", "r²SCAN": 3.0, "PBEsol": 3.0, "LAK": 3.0}, {"member": "Ta in place of Al at the Σ5 (310)[001] symmetric tilt boundary of CuAl2 (θ phase), 2.2 per nm²", "note": "The clean boundary has 0.502 fΩ m² in r²SCAN. Its disturbed atoms lie in separate layers, or spread over more than 9 Å, so it may include a fault beside the named boundary, and its values are those of the whole. In r²SCAN and PBEsol and LAK this cell or the clean one lacks the second, refined self-consistent run, so their difference is less sure.", "r²SCAN": 76.0, "PBEsol": 95.0, "LAK": 69.0}, {"member": "Ta in place of Al at the Σ5 (310)[001] symmetric tilt boundary of NiAl (CsCl type), 3.86 per nm²", "note": "The clean boundary has 0.575 fΩ m² in r²SCAN. From its start at the searched site the grains slid by 0.5 Å, and neighbours' distances changed by up to 0.7 Å. So the boundary has changed its form, and the added resistance includes that. In r²SCAN and PBEsol and LAK this cell or the clean one lacks the second, refined self-consistent run, so their difference is less sure.", "r²SCAN": 52.0, "PBEsol": 52.0, "LAK": 52.0}, {"member": "Ta in place of Al at the Σ5 (310)[001] symmetric tilt boundary of RuAl (CsCl type), 3.55 per nm²", "note": "The clean boundary has 2.39 fΩ m² in r²SCAN. In r²SCAN the guest hardly binds to this boundary, if at all, so it wouldn't gather there. Its site lies 3.3 Å from the plane, inside a grain. In r²SCAN and PBEsol and LAK this cell or the clean one lacks the second, refined self-consistent run, so their difference is less sure. In the transmission's longer slab r²SCAN leaves a force of 0.12 eV/Å on a relaxed atom.", "r²SCAN": 5.0, "PBEsol": 7.0, "LAK": 4.0}, {"member": "Ta in place of Al at the Σ9 (221)[1-10] symmetric tilt boundary of NiAl (CsCl type), 4.06 per nm²", "note": "The clean boundary has 1.11 fΩ m² in r²SCAN. Few or none of the search's random starts led straight to this form, so a lower one may well exist. In r²SCAN and PBEsol and LAK this cell or the clean one lacks the second, refined self-consistent run, so their difference is less sure.", "r²SCAN": 30.0, "PBEsol": 32.0, "LAK": 28.0}, {"member": "Ta in place of Co at the Σ11 (113)[1-10] symmetric tilt boundary of CoSi2 (fluorite), 2.13 per nm²", "note": "The clean boundary has 1.99 fΩ m² in r²SCAN. In r²SCAN and PBEsol and LAK this cell or the clean one lacks the second, refined self-consistent run, so their difference is less sure.", "r²SCAN": 25.0, "PBEsol": 23.0, "LAK": 27.0}, {"member": "Ta in place of Cu at the (101)[010] symmetric tilt boundary of CuAl2 (θ phase), 1.08 per nm²", "note": "The clean boundary has 0.669 fΩ m² in r²SCAN. In r²SCAN and PBEsol and LAK this cell or the clean one lacks the second, refined self-consistent run, so their difference is less sure.", "r²SCAN": 35.0, "PBEsol": 32.0, "LAK": 37.0}, {"member": "Ta in place of Cu at the (112)[1-10] symmetric tilt boundary of CuAl2 (θ phase), 1.21 per nm²", "note": "The clean boundary has 0.588 fΩ m² in r²SCAN. Its disturbed atoms lie in separate layers, or spread over more than 9 Å, so it may include a fault beside the named boundary, and its values are those of the whole. Few or none of the search's random starts led straight to this form, so a lower one may well exist. In r²SCAN and PBEsol and LAK this cell or the clean one lacks the second, refined self-consistent run, so their difference is less sure.", "r²SCAN": 49.0, "PBEsol": 57.0, "LAK": 47.0}, {"member": "Ta in place of Cu at the (211) twin boundary of CuAl2 (θ phase), 2.71 per nm²", "note": "The clean boundary has 0.914 fΩ m² in r²SCAN. Its disturbed atoms lie in separate layers, or spread over more than 9 Å, so it may include a fault beside the named boundary, and its values are those of the whole. The dilute search set a lower form aside, since the host changed in it or the guest left. From its start at the searched site the grains slid by 0.5 Å, and neighbours' distances changed by up to 0.3 Å. So the boundary has changed its form, and the added resistance includes that. In r²SCAN and PBEsol and LAK this cell or the clean one lacks the second, refined self-consistent run, so their difference is less sure.", "r²SCAN": 29.0, "PBEsol": 30.0, "LAK": 28.0}, {"member": "Ta in place of Cu at the Σ5 (310)[001] symmetric tilt boundary of CuAl2 (θ phase), 1.1 per nm²", "note": "The clean boundary has 0.502 fΩ m² in r²SCAN. Its disturbed atoms lie in separate layers, or spread over more than 9 Å, so it may include a fault beside the named boundary, and its values are those of the whole. The dilute search set a lower form aside, since the host changed in it or the guest left. In r²SCAN and PBEsol and LAK this cell or the clean one lacks the second, refined self-consistent run, so their difference is less sure.", "r²SCAN": 57.0, "PBEsol": 64.0, "LAK": 55.0}, {"member": "Ta in place of Mo at the (112)[1-10] symmetric tilt boundary of MoSi2 (C11b), 2.44 per nm²", "note": "The clean boundary has 14.8 fΩ m² in r²SCAN. In r²SCAN and PBEsol and LAK this cell or the clean one lacks the second, refined self-consistent run, so their difference is less sure. That matters more in this crystal. In the transmission's longer slab r²SCAN leaves a force of 0.11 eV/Å on a relaxed atom. In r²SCAN, PBEsol and LAK: a crystal has few channels. ", "r²SCAN": 118.0, "PBEsol": 105.0, "LAK": 138.0}, {"member": "Ta in place of Ni at the Σ3 (111)[1-10] symmetric tilt boundary of NiAl (CsCl type), 3.52 per nm²", "note": "The clean boundary has 0.7 fΩ m² in r²SCAN. From its start at the searched site the grains slid by 0.3 Å, and neighbours' distances changed by up to 0.9 Å. So the boundary has changed its form, and the added resistance includes that. In r²SCAN and PBEsol and LAK this cell or the clean one lacks the second, refined self-consistent run, so their difference is less sure.", "r²SCAN": 121.0, "PBEsol": 118.0, "LAK": 127.0}, {"member": "Ta in place of Ni at the Σ3 (112)[1-10] symmetric tilt boundary of NiAl (CsCl type), 2.49 per nm²", "note": "The clean boundary has 0.291 fΩ m² in r²SCAN. In r²SCAN and PBEsol and LAK this cell or the clean one lacks the second, refined self-consistent run, so their difference is less sure.", "r²SCAN": 151.0, "PBEsol": 154.0, "LAK": 145.0}, {"member": "Ta in place of Ni at the Σ5 (310)[001] symmetric tilt boundary of NiAl (CsCl type), 3.86 per nm²", "note": "The clean boundary has 0.575 fΩ m² in r²SCAN. In r²SCAN and PBEsol and LAK this cell or the clean one lacks the second, refined self-consistent run, so their difference is less sure.", "r²SCAN": 85.0, "PBEsol": 87.0, "LAK": 85.0}, {"member": "Ta in place of Ni at the Σ9 (221)[1-10] symmetric tilt boundary of NiAl (CsCl type), 4.06 per nm²", "note": "The clean boundary has 1.11 fΩ m² in r²SCAN. Few or none of the search's random starts led straight to this form, so a lower one may well exist. In r²SCAN and PBEsol and LAK this cell or the clean one lacks the second, refined self-consistent run, so their difference is less sure.", "r²SCAN": 7.0, "PBEsol": 8.0, "LAK": 5.0}, {"member": "Ta in place of Ru at the Σ3 (111)[1-10] symmetric tilt boundary of RuAl (CsCl type), 3.24 per nm²", "note": "The clean boundary has 1.5 fΩ m² in r²SCAN. In r²SCAN and PBEsol and LAK this cell or the clean one lacks the second, refined self-consistent run, so their difference is less sure.", "r²SCAN": 37.0, "PBEsol": 35.0, "LAK": 39.0}, {"member": "Ta in place of Ru at the Σ3 (112)[1-10] symmetric tilt boundary of RuAl (CsCl type), 2.29 per nm²", "note": "The clean boundary has 0.655 fΩ m² in r²SCAN. From its start at the searched site the grains slid by 0.4 Å, and neighbours' distances changed by up to 0.3 Å. So the boundary has changed its form, and the added resistance includes that. In r²SCAN and PBEsol and LAK this cell or the clean one lacks the second, refined self-consistent run, so their difference is less sure.", "r²SCAN": 64.0, "PBEsol": 70.0, "LAK": 59.0}, {"member": "Ta in place of Ru at the Σ5 (310)[001] symmetric tilt boundary of RuAl (CsCl type), 3.55 per nm²", "note": "The clean boundary has 2.39 fΩ m² in r²SCAN. In r²SCAN and PBEsol and LAK this cell or the clean one lacks the second, refined self-consistent run, so their difference is less sure. In the transmission's longer slab r²SCAN leaves a force of 0.11 eV/Å on a relaxed atom.", "r²SCAN": 24.0, "PBEsol": 26.0, "LAK": 24.0}, {"member": "Ta in place of Sc at the Σ3 (112)[1-10] symmetric tilt boundary of Al3Sc (L12), 1.22 per nm²", "note": "The clean boundary has 1.78 fΩ m² in r²SCAN. In r²SCAN and PBEsol and LAK this cell or the clean one lacks the second, refined self-consistent run, so their difference is less sure. In the transmission's longer slab r²SCAN leaves a force of 0.10 eV/Å on a relaxed atom.", "r²SCAN": 4.0, "PBEsol": 4.0, "LAK": 4.0}, {"member": "Ta in place of Sc at the Σ5 (210)[001] symmetric tilt boundary of Al3Sc (L12), 2.68 per nm²", "note": "The clean boundary has 1.54 fΩ m² in r²SCAN. In r²SCAN and PBEsol and LAK this cell or the clean one lacks the second, refined self-consistent run, so their difference is less sure.", "r²SCAN": 29.0, "PBEsol": 33.0, "LAK": 27.0}, {"member": "Ta in place of Sc at the Σ5 (310)[001] symmetric tilt boundary of Al3Sc (L12), 1.89 per nm²", "note": "The clean boundary has 1.79 fΩ m² in r²SCAN. In r²SCAN and PBEsol and LAK this cell or the clean one lacks the second, refined self-consistent run, so their difference is less sure.", "r²SCAN": 3.0, "PBEsol": 2.0, "LAK": 3.0}, {"member": "Ta in place of Si at the (011) twin boundary of TiSi2 (C54), 3.53 per nm²", "note": "The clean boundary has 0.827 fΩ m² in r²SCAN. In r²SCAN and PBEsol and LAK this cell or the clean one lacks the second, refined self-consistent run, so their difference is less sure.", "r²SCAN": 108.0, "PBEsol": 115.0, "LAK": 112.0}, {"member": "Ta in place of Si at the (112)[1-10] symmetric tilt boundary of MoSi2 (C11b), 1.22 per nm²", "note": "The clean boundary has 14.8 fΩ m² in r²SCAN. The methods differ by more than twofold on what the guest adds, so its size is unsettled. In r²SCAN and PBEsol and LAK this cell or the clean one lacks the second, refined self-consistent run, so their difference is less sure. That matters more in this crystal. In the transmission's longer slab r²SCAN leaves a force of 0.11 eV/Å on a relaxed atom. In r²SCAN, PBEsol and LAK: a crystal has few channels. ", "r²SCAN": -12.0, "PBEsol": -16.0, "LAK": -7.0}, {"member": "Ta in place of Si at the (113) twin boundary of TiSi2 (C54), 2.79 per nm²", "note": "The clean boundary has 1.67 fΩ m² in r²SCAN. In r²SCAN and PBEsol and LAK this cell or the clean one lacks the second, refined self-consistent run, so their difference is less sure.", "r²SCAN": 7.0, "PBEsol": 8.0, "LAK": 6.0}, {"member": "Ta in place of Si at the (131) twin boundary of TiSi2 (C54), 2.74 per nm²", "note": "The clean boundary has 1.94 fΩ m² in r²SCAN. In r²SCAN and PBEsol and LAK this cell or the clean one lacks the second, refined self-consistent run, so their difference is less sure.", "r²SCAN": 39.0, "PBEsol": 40.0, "LAK": 39.0}, {"member": "Ta in place of Si at the Σ11 (113)[1-10] symmetric tilt boundary of CoSi2 (fluorite), 2.13 per nm²", "note": "The clean boundary has 1.99 fΩ m² in r²SCAN. In r²SCAN and PBEsol and LAK this cell or the clean one lacks the second, refined self-consistent run, so their difference is less sure.", "r²SCAN": 65.0, "PBEsol": 66.0, "LAK": 64.0}, {"member": "Ta in place of Si at the Σ5 (310)[001] symmetric tilt boundary of CoSi2 (fluorite), 1.12 per nm²", "note": "The clean boundary has 2.35 fΩ m² in r²SCAN. Few or none of the search's random starts led straight to this form, so a lower one may well exist. In r²SCAN and PBEsol and LAK this cell or the clean one lacks the second, refined self-consistent run, so their difference is less sure.", "r²SCAN": 6.0, "PBEsol": 5.0, "LAK": 6.0}, {"member": "Ta in place of Ti at the (011) twin boundary of TiSi2 (C54), 3.53 per nm²", "note": "The clean boundary has 0.827 fΩ m² in r²SCAN. In r²SCAN the guest hardly binds to this boundary, if at all, so it wouldn't gather there. Its site lies 3.0 Å from the plane, inside a grain. In r²SCAN and PBEsol and LAK this cell or the clean one lacks the second, refined self-consistent run, so their difference is less sure.", "r²SCAN": 32.0, "PBEsol": 34.0, "LAK": 32.0}, {"member": "Ta in place of Ti at the (113) twin boundary of TiSi2 (C54), 2.79 per nm²", "note": "The clean boundary has 1.67 fΩ m² in r²SCAN. In r²SCAN the guest hardly binds to this boundary, if at all, so it wouldn't gather there. Its site lies 3.5 Å from the plane, inside a grain. In r²SCAN and PBEsol and LAK this cell or the clean one lacks the second, refined self-consistent run, so their difference is less sure.", "r²SCAN": 14.0, "PBEsol": 15.0, "LAK": 14.0}, {"member": "Ta in place of Ti at the (131) twin boundary of TiSi2 (C54), 2.74 per nm²", "note": "The clean boundary has 1.94 fΩ m² in r²SCAN. In r²SCAN the guest hardly binds to this boundary, if at all, so it wouldn't gather there. Its site lies 0.4 Å from the plane. In r²SCAN and PBEsol and LAK this cell or the clean one lacks the second, refined self-consistent run, so their difference is less sure.", "r²SCAN": 6.0, "PBEsol": 5.0, "LAK": 6.0}], "agreement": {"margin": 3.0, "all methods": {"on_each_member's_sign": {"agree": 93, "disagree": 0, "too_close_to_tell": 13}, "on_each_pair's_order": {"agree": 5092, "disagree": 27, "too_close_to_tell": 446}}, "PBEsol against r²SCAN": {"on_each_member's_sign": {"agree": 93, "disagree": 0, "too_close_to_tell": 13}, "on_each_pair's_order": {"agree": 5187, "disagree": 7, "too_close_to_tell": 371}, "mean_difference": -1.8, "mean_absolute_difference_as_percent_of_the_mean_size": 3.7, "mean_absolute_difference_in_changes_between_members_as_percent_of_their_mean_size": 4.2}, "LAK against r²SCAN": {"on_each_member's_sign": {"agree": 93, "disagree": 0, "too_close_to_tell": 13}, "on_each_pair's_order": {"agree": 5152, "disagree": 5, "too_close_to_tell": 408}, "mean_difference": -1.04, "mean_absolute_difference_as_percent_of_the_mean_size": 3.1, "mean_absolute_difference_in_changes_between_members_as_percent_of_their_mean_size": 3.3}, "PBEsol+SOC against r²SCAN": {"on_each_member's_sign": {"agree": 12, "disagree": 0, "too_close_to_tell": 2}, "on_each_pair's_order": {"agree": 80, "disagree": 0, "too_close_to_tell": 11}, "mean_difference": -5.14, "mean_absolute_difference_as_percent_of_the_mean_size": 21.4, "mean_absolute_difference_in_changes_between_members_as_percent_of_their_mean_size": 28.2}}}]}